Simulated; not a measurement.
{"material": "H in W at 700 K", "family": "solutes at the grain boundaries of liners, plugs and other chip metals", "design": {"metal": "W", "solute": "H", "kelvin": 700}, "subject": "A solute's segregation to high-angle grain boundaries of a metal", "method": "The DFT code: r²SCAN with PAW at 420 eV and Gaussian smearing of 0.2 eV, extrapolated to none, with spin where the host is Co, and a starting spin on solutes that may keep one. One solute lies in a crystal of 96 to 128 atoms, or at one of three high-angle boundaries in a periodic bicrystal of 80 to 112. The learned potential PET-OMat (or PET-MAD, for Ti, and for O and F in Co, Mo and W) picks up to four sites at each, and DFT relaxes them. The boundaries' widths, the harmonic vibrations and the thermal expansion come from such a potential. White and Coghlan's isotherm combines the sites. Each energy is corrected, from DFT's stress, for the strain that the cell would release if the grain could swell or the boundary widen. The boundary's stiffness is the potential's.", "check_against_measurements": {"summary": "No usable free energy of one solute was found measured in any of these metals, so the checks are on others. On fourteen pairs in Cu, Ni, Al, Pt and Nb, the change between two solutes was 0.28 eV off, against 0.46 for predicting no change, and on ten in Fe it was 0.55 against 0.35, mostly since P and S were 1.1 and 0.7 eV too strong, with nearly every large change in the right direction. The measured values were about 0.6 of ours, so the error grows with the strength. Four pairs in hcp metals were checked, which is too few for a verdict. Ca and Y in Mg (−0.37 and −0.25 eV) were near the −0.32 and −0.27 that we derived from single boundaries' profiles (Mouhib 2024, whose own value from the peak is about −0.16, and Robson 2016). Co and Cr in Zr were too strong by 1.2 and 0.5 eV, against tracer diffusion's −0.07 and 0 (Corvalán Moya 2007), and the cause is unchecked. In an as-grown Ru film, which needn't be at equilibrium, one impurity that segregates in our calculation wasn't enriched at the boundaries (Wang and co-workers). Nothing checks the deepest site or the added volume, and the clean boundaries' energies, which the reports print, failed a check against hot metals, by threefold in W and Mo.", "properties": {"free energy of segregation to the boundaries": {"bar": "unchecked", "least_change_taken_as_resolved": "0.7 eV"}}, "failed": {"a clean boundary's energy": "an error in a change of 0.60 in the logarithm, against a bar of 0.30 and 0.50 for predicting no change"}}, "limits": "Three ordered boundaries stand for a polycrystal's. The sites fill independently, so solutes neither attract nor repel one another, beyond their own images 5 to 10 Å away. Whether the solute would dissolve or precipitate isn't tested. A site is set aside if the boundary rebuilds around it and stays so without the solute. In the small cell one grain can slide about 1 Å towards a solute. Such sites are kept, and their number is rough. A solute with no preference comes out near −0.05 eV, since the sites that are counted can make several monolayers. The boundaries in Ti, hcp Co and Au include twins or other boundaries of low energy, since some that are more general rebuild in the potential. r²SCAN in the DFT code gives hcp Co a fault of −75 mJ/m², against a measured 27 (Korner 1983), and magnetises Pd, which is held nonmagnetic here. The causes are unchecked. A solute with spin starts from one state in each cell, and no lower one is sought. In test cells of non-magnetic metals, of which only Cu's had a grain boundary, other starts lowered none by more than 0.13 eV, except Co in Au (0.7 eV). At the twist boundaries of Ti and hcp Co, the k-mesh lacks some of the cell's symmetry along its long axis, which the DFT code may warn of. The effect wasn't measured.", "values": [{"property": "volume that one dissolved atom adds", "value": 2.796, "unit": "Å³"}, {"property": "free energy of segregation to the boundaries", "value": -0.989, "unit": "eV"}, {"property": "segregation energy at the deepest site that was calculated", "value": -1.198, "unit": "eV"}], "free_energy_of_segregation_eV_by_kelvin": {"400": -1.08, "500": -1.048, "600": -1.017, "700": -0.989, "800": -0.962, "900": -0.936}, "report": "W is bcc here, with a = 3.169 Å and a bulk modulus of 320 GPa.\nIn the grain, H (interstitial, 4 neighbours at 1.83 Å and the next at 2.87) changes the volume by +2.80 Å³, or +18% of one W atom's. The learned potential PET-OMat relaxed that cell, and r²SCAN relaxed it further.\nThe energy to move one H from the grain to each site, without vibrations, so that a negative one attracts it. The learned potential PET-OMat picked and first relaxed these sites, and r²SCAN in the DFT code relaxed them further wherever its forces asked for that. A site's number names a place in that clean boundary, and is the same for every solute in this metal. Its count can take in other sites that are nearly alike.\n  Σ3(111) tilt, clean 2.58 J/m² at 0 K:\n    -1.15 eV, counted as 5.7 sites/nm² (interstitial, 6 neighbours at 1.99–2.45 Å and the next at 3.37)\n    -0.70 eV, counted as 23.0 sites/nm² (interstitial, 4 neighbours at 1.84–1.94 Å and the next at 2.69)\n  Σ5(310) tilt, clean 2.38 J/m² at 0 K:\n    -1.05 eV, counted as 6.3 sites/nm² (interstitial, 3 neighbours at 1.96–2.00 Å and the next at 2.39)\n    -0.73 eV, counted as 6.3 sites/nm² (interstitial, with like sites only 2.55 Å apart, 4 neighbours at 1.87–1.94 Å and the next at 2.77)\n    -0.69 eV, counted as 12.6 sites/nm² (interstitial, with like sites only 2.43 Å apart, 4 neighbours at 1.84–1.94 Å and the next at 3.00)\n  Σ5(210) tilt, clean 2.93 J/m² at 0 K:\n    -1.20 eV, counted as 4.5 sites/nm² (interstitial, 4 neighbours at 1.95–2.10 Å and the next at 2.69)\n    -1.16 eV, counted as 4.5 sites/nm² (interstitial, 4 neighbours at 1.93–2.10 Å and the next at 2.81)\n    -1.10 eV, counted as 4.5 sites/nm² (interstitial, 5 neighbours at 1.95–2.19 Å and the next at 3.26)\n    Sites set aside, since the metal stayed rebuilt in the potential once the solute was gone: 6.\nTo the three boundaries together, at 700 K and a quarter of a monolayer, the free energy of segregation is -0.99 eV. It would be -0.98 without the vibrations and thermal expansion, which are the learned potential's, on the structures that it relaxed.", "cells": [{"cell": "clean grain", "k_mesh": [6, 6, 6], "energy_eV": -1330853.9643856292, "stress_GPa": [[0.0317, 0.0, -0.0], [0.0, 0.0317, 0.0], [-0.0, 0.0, 0.0317]], "total_site_moment_bohr_magnetons": 0.0, "start_made_by": "the ideal lattice", "start_angstrom": {"symbols": ["W", "W", "W", "W", "W", "W", "W", "W", "W", "W", "W", "W", "W", "W", "W", "W", "W", "W", "W", "W", "W", "W", "W", "W", "W", "W", "W", "W", "W", "W", "W", "W", "W", "W", "W", "W", "W", "W", "W", "W", "W", "W", "W", "W", "W", "W", "W", "W", "W", "W", "W", "W", "W", "W", "W", "W", "W", "W", "W", "W", "W", "W", "W", "W", "W", "W", "W", "W", "W", "W", "W", "W", "W", "W", "W", "W", "W", "W", "W", "W", "W", "W", "W", "W", "W", "W", "W", "W", "W", "W", "W", "W", "W", "W", "W", "W", "W", "W", "W", "W", "W", "W", "W", "W", "W", "W", "W", "W", "W", "W", "W", "W", "W", "W", "W", "W", "W", "W", "W", "W", "W", "W", "W", "W", "W", "W", "W", "W"], "cell": [[12.6752, 0.0, 0.0], [0.0, 12.6752, 0.0], [0.0, 0.0, 12.6752]], "positions": [[0.0, 0.0, 0.0], [1.5844, 1.5844, 1.5844], [0.0, 0.0, 3.1688], [1.5844, 1.5844, 4.7532], [0.0, 0.0, 6.3376], [1.5844, 1.5844, 7.922], [0.0, 0.0, 9.5064], [1.5844, 1.5844, 11.0908], [0.0, 3.1688, 0.0], [1.5844, 4.7532, 1.5844], [0.0, 3.1688, 3.1688], [1.5844, 4.7532, 4.7532], [0.0, 3.1688, 6.3376], [1.5844, 4.7532, 7.922], [0.0, 3.1688, 9.5064], [1.5844, 4.7532, 11.0908], [0.0, 6.3376, 0.0], [1.5844, 7.922, 1.5844], [0.0, 6.3376, 3.1688], [1.5844, 7.922, 4.7532], [0.0, 6.3376, 6.3376], [1.5844, 7.922, 7.922], [0.0, 6.3376, 9.5064], [1.5844, 7.922, 11.0908], [0.0, 9.5064, 0.0], [1.5844, 11.0908, 1.5844], [0.0, 9.5064, 3.1688], [1.5844, 11.0908, 4.7532], [0.0, 9.5064, 6.3376], [1.5844, 11.0908, 7.922], [0.0, 9.5064, 9.5064], [1.5844, 11.0908, 11.0908], [3.1688, 0.0, 0.0], [4.7532, 1.5844, 1.5844], [3.1688, 0.0, 3.1688], [4.7532, 1.5844, 4.7532], [3.1688, 0.0, 6.3376], [4.7532, 1.5844, 7.922], [3.1688, 0.0, 9.5064], [4.7532, 1.5844, 11.0908], [3.1688, 3.1688, 0.0], [4.7532, 4.7532, 1.5844], [3.1688, 3.1688, 3.1688], [4.7532, 4.7532, 4.7532], [3.1688, 3.1688, 6.3376], [4.7532, 4.7532, 7.922], [3.1688, 3.1688, 9.5064], [4.7532, 4.7532, 11.0908], [3.1688, 6.3376, 0.0], [4.7532, 7.922, 1.5844], [3.1688, 6.3376, 3.1688], [4.7532, 7.922, 4.7532], [3.1688, 6.3376, 6.3376], [4.7532, 7.922, 7.922], [3.1688, 6.3376, 9.5064], [4.7532, 7.922, 11.0908], [3.1688, 9.5064, 0.0], [4.7532, 11.0908, 1.5844], [3.1688, 9.5064, 3.1688], [4.7532, 11.0908, 4.7532], [3.1688, 9.5064, 6.3376], [4.7532, 11.0908, 7.922], [3.1688, 9.5064, 9.5064], [4.7532, 11.0908, 11.0908], [6.3376, 0.0, 0.0], [7.922, 1.5844, 1.5844], [6.3376, 0.0, 3.1688], [7.922, 1.5844, 4.7532], [6.3376, 0.0, 6.3376], [7.922, 1.5844, 7.922], [6.3376, 0.0, 9.5064], [7.922, 1.5844, 11.0908], [6.3376, 3.1688, 0.0], [7.922, 4.7532, 1.5844], [6.3376, 3.1688, 3.1688], [7.922, 4.7532, 4.7532], [6.3376, 3.1688, 6.3376], [7.922, 4.7532, 7.922], [6.3376, 3.1688, 9.5064], [7.922, 4.7532, 11.0908], [6.3376, 6.3376, 0.0], [7.922, 7.922, 1.5844], [6.3376, 6.3376, 3.1688], [7.922, 7.922, 4.7532], [6.3376, 6.3376, 6.3376], [7.922, 7.922, 7.922], [6.3376, 6.3376, 9.5064], [7.922, 7.922, 11.0908], [6.3376, 9.5064, 0.0], [7.922, 11.0908, 1.5844], [6.3376, 9.5064, 3.1688], [7.922, 11.0908, 4.7532], [6.3376, 9.5064, 6.3376], [7.922, 11.0908, 7.922], [6.3376, 9.5064, 9.5064], [7.922, 11.0908, 11.0908], [9.5064, 0.0, 0.0], [11.0908, 1.5844, 1.5844], [9.5064, 0.0, 3.1688], [11.0908, 1.5844, 4.7532], [9.5064, 0.0, 6.3376], [11.0908, 1.5844, 7.922], [9.5064, 0.0, 9.5064], [11.0908, 1.5844, 11.0908], [9.5064, 3.1688, 0.0], [11.0908, 4.7532, 1.5844], [9.5064, 3.1688, 3.1688], [11.0908, 4.7532, 4.7532], [9.5064, 3.1688, 6.3376], [11.0908, 4.7532, 7.922], [9.5064, 3.1688, 9.5064], [11.0908, 4.7532, 11.0908], [9.5064, 6.3376, 0.0], [11.0908, 7.922, 1.5844], [9.5064, 6.3376, 3.1688], [11.0908, 7.922, 4.7532], [9.5064, 6.3376, 6.3376], [11.0908, 7.922, 7.922], [9.5064, 6.3376, 9.5064], [11.0908, 7.922, 11.0908], [9.5064, 9.5064, 0.0], [11.0908, 11.0908, 1.5844], [9.5064, 9.5064, 3.1688], [11.0908, 11.0908, 4.7532], [9.5064, 9.5064, 6.3376], [11.0908, 11.0908, 7.922], [9.5064, 9.5064, 9.5064], [11.0908, 11.0908, 11.0908]]}, "relaxed_by_dft_angstrom": {"symbols": ["W", "W", "W", "W", "W", "W", "W", "W", "W", "W", "W", "W", "W", "W", "W", "W", "W", "W", "W", "W", "W", "W", "W", "W", "W", "W", "W", "W", "W", "W", "W", "W", "W", "W", "W", "W", "W", "W", "W", "W", "W", "W", "W", "W", "W", "W", "W", "W", "W", "W", "W", "W", "W", "W", "W", "W", "W", "W", "W", "W", "W", "W", "W", "W", "W", "W", "W", "W", "W", "W", "W", "W", "W", "W", "W", "W", "W", "W", "W", "W", "W", "W", "W", "W", "W", "W", "W", "W", "W", "W", "W", "W", "W", "W", "W", "W", "W", "W", "W", "W", "W", "W", "W", "W", "W", "W", "W", "W", "W", "W", "W", "W", "W", "W", "W", "W", "W", "W", "W", "W", "W", "W", "W", "W", "W", "W", "W", "W"], "cell": [[12.6752, 0.0, 0.0], [0.0, 12.6752, 0.0], [0.0, 0.0, 12.6752]], "positions": [[-0.0, -0.0, -0.0], [1.5844, 1.5844, 1.5844], [-0.0, -0.0, 3.1688], [1.5844, 1.5844, 4.7532], [-0.0, -0.0, 6.3376], [1.5844, 1.5844, 7.922], [-0.0, -0.0, 9.5064], [1.5844, 1.5844, 11.0908], [-0.0, 3.1688, -0.0], [1.5844, 4.7532, 1.5844], [-0.0, 3.1688, 3.1688], [1.5844, 4.7532, 4.7532], [-0.0, 3.1688, 6.3376], [1.5844, 4.7532, 7.922], [-0.0, 3.1688, 9.5064], [1.5844, 4.7532, 11.0908], [-0.0, 6.3376, -0.0], [1.5844, 7.922, 1.5844], [-0.0, 6.3376, 3.1688], [1.5844, 7.922, 4.7532], [-0.0, 6.3376, 6.3376], [1.5844, 7.922, 7.922], [-0.0, 6.3376, 9.5064], [1.5844, 7.922, 11.0908], [-0.0, 9.5064, -0.0], [1.5844, 11.0908, 1.5844], [-0.0, 9.5064, 3.1688], [1.5844, 11.0908, 4.7532], [-0.0, 9.5064, 6.3376], [1.5844, 11.0908, 7.922], [-0.0, 9.5064, 9.5064], [1.5844, 11.0908, 11.0908], [3.1688, -0.0, -0.0], [4.7532, 1.5844, 1.5844], [3.1688, -0.0, 3.1688], [4.7532, 1.5844, 4.7532], [3.1688, -0.0, 6.3376], [4.7532, 1.5844, 7.922], [3.1688, -0.0, 9.5064], [4.7532, 1.5844, 11.0908], [3.1688, 3.1688, -0.0], [4.7532, 4.7532, 1.5844], [3.1688, 3.1688, 3.1688], [4.7532, 4.7532, 4.7532], [3.1688, 3.1688, 6.3376], [4.7532, 4.7532, 7.922], [3.1688, 3.1688, 9.5064], [4.7532, 4.7532, 11.0908], [3.1688, 6.3376, -0.0], [4.7532, 7.922, 1.5844], [3.1688, 6.3376, 3.1688], [4.7532, 7.922, 4.7532], [3.1688, 6.3376, 6.3376], [4.7532, 7.922, 7.922], [3.1688, 6.3376, 9.5064], [4.7532, 7.922, 11.0908], [3.1688, 9.5064, -0.0], [4.7532, 11.0908, 1.5844], [3.1688, 9.5064, 3.1688], [4.7532, 11.0908, 4.7532], [3.1688, 9.5064, 6.3376], [4.7532, 11.0908, 7.922], [3.1688, 9.5064, 9.5064], [4.7532, 11.0908, 11.0908], [6.3376, -0.0, -0.0], [7.922, 1.5844, 1.5844], [6.3376, -0.0, 3.1688], [7.922, 1.5844, 4.7532], [6.3376, -0.0, 6.3376], [7.922, 1.5844, 7.922], [6.3376, -0.0, 9.5064], [7.922, 1.5844, 11.0908], [6.3376, 3.1688, -0.0], [7.922, 4.7532, 1.5844], [6.3376, 3.1688, 3.1688], [7.922, 4.7532, 4.7532], [6.3376, 3.1688, 6.3376], [7.922, 4.7532, 7.922], [6.3376, 3.1688, 9.5064], [7.922, 4.7532, 11.0908], [6.3376, 6.3376, -0.0], [7.922, 7.922, 1.5844], [6.3376, 6.3376, 3.1688], [7.922, 7.922, 4.7532], [6.3376, 6.3376, 6.3376], [7.922, 7.922, 7.922], [6.3376, 6.3376, 9.5064], [7.922, 7.922, 11.0908], [6.3376, 9.5064, -0.0], [7.922, 11.0908, 1.5844], [6.3376, 9.5064, 3.1688], [7.922, 11.0908, 4.7532], [6.3376, 9.5064, 6.3376], [7.922, 11.0908, 7.922], [6.3376, 9.5064, 9.5064], [7.922, 11.0908, 11.0908], [9.5064, -0.0, -0.0], [11.0908, 1.5844, 1.5844], [9.5064, -0.0, 3.1688], [11.0908, 1.5844, 4.7532], [9.5064, -0.0, 6.3376], [11.0908, 1.5844, 7.922], [9.5064, -0.0, 9.5064], [11.0908, 1.5844, 11.0908], [9.5064, 3.1688, -0.0], [11.0908, 4.7532, 1.5844], [9.5064, 3.1688, 3.1688], [11.0908, 4.7532, 4.7532], [9.5064, 3.1688, 6.3376], [11.0908, 4.7532, 7.922], [9.5064, 3.1688, 9.5064], [11.0908, 4.7532, 11.0908], [9.5064, 6.3376, -0.0], [11.0908, 7.922, 1.5844], [9.5064, 6.3376, 3.1688], [11.0908, 7.922, 4.7532], [9.5064, 6.3376, 6.3376], [11.0908, 7.922, 7.922], [9.5064, 6.3376, 9.5064], [11.0908, 7.922, 11.0908], [9.5064, 9.5064, -0.0], [11.0908, 11.0908, 1.5844], [9.5064, 9.5064, 3.1688], [11.0908, 11.0908, 4.7532], [9.5064, 9.5064, 6.3376], [11.0908, 11.0908, 7.922], [9.5064, 9.5064, 9.5064], [11.0908, 11.0908, 11.0908]]}}, {"cell": "grain with one H", "site": "interstitial, 4 neighbours at 1.83 Å and the next at 2.87", "energy_from_the_grain_eV": 0.0, "k_mesh": [6, 6, 6], "energy_eV": -1330868.9936523568, "stress_GPa": [[-0.4123, 0.0, -0.0], [0.0, -0.3977, -0.0], [-0.0, -0.0, -0.4123]], "total_site_moment_bohr_magnetons": 0.0, "start_made_by": "relaxation in the learned potential PET-OMat", "start_angstrom": {"symbols": ["W", "W", "W", "W", "W", "W", "W", "W", "W", "W", "W", "W", "W", "W", "W", "W", "W", "W", "W", "W", "W", "W", "W", "W", "W", "W", "W", "W", "W", "W", "W", "W", "W", "W", "W", "W", "W", "W", "W", "W", "W", "W", "W", "W", "W", "W", "W", "W", "W", "W", "W", "W", "W", "W", "W", "W", "W", "W", "W", "W", "W", "W", "W", "W", "W", "W", "W", "W", "W", "W", "W", "W", "W", "W", "W", "W", "W", "W", "W", "W", "W", "W", "W", "W", "W", "W", "W", "W", "W", "W", "W", "W", "W", "W", "W", "W", "W", "W", "W", "W", "W", "W", "W", "W", "W", "W", "W", "W", "W", "W", "W", "W", "W", "W", "W", "W", "W", "W", "W", "W", "W", "W", "W", "W", "W", "W", "W", "W", "H"], "cell": [[12.6752, 0.0, 0.0], [0.0, 12.6752, 0.0], [0.0, 0.0, 12.6752]], "positions": [[-0.054165, -0.031927, 0.004482], [1.585045, 1.618903, 1.643691], [-0.001617, 0.000592, 3.176561], [1.585045, 1.587448, 4.763822], [0.000726, 0.002306, 6.342082], [1.585045, 1.587448, 7.920341], [-0.001617, 0.000592, 9.507602], [1.585045, 1.618903, 11.040472], [-0.00784, 3.179841, 0.004482], [1.585045, 4.76105, 1.589978], [-0.003577, 3.176971, 3.180623], [1.585045, 4.758135, 4.760202], [-0.000616, 3.172533, 6.342082], [1.585045, 4.758135, 7.923961], [-0.003577, 3.176971, 9.50354], [1.585045, 4.76105, 11.094185], [0.00101, 6.338704, 0.004482], [1.585045, 7.923471, 1.588517], [-0.00012, 6.340088, 3.174003], [1.585045, 7.924206, 4.758115], [-0.000293, 6.341429, 6.342082], [1.585045, 7.924206, 7.926048], [-0.00012, 6.340088, 9.51016], [1.585045, 7.923471, 11.095646], [-0.000451, 9.501126, 0.004482], [1.585045, 11.082335, 1.597367], [-0.000322, 9.506499, 3.174729], [1.585045, 11.093137, 4.759587], [0.000372, 9.508484, 6.342082], [1.585045, 11.093137, 7.924576], [-0.000322, 9.506499, 9.509434], [1.585045, 11.082335, 11.086796], [3.224255, -0.031927, 0.004482], [4.757125, 1.586384, 1.591143], [3.171707, 0.000592, 3.176561], [4.754857, 1.586401, 4.759143], [3.169365, 0.002306, 6.342082], [4.754857, 1.586401, 7.92502], [3.171707, 0.000592, 9.507602], [4.757125, 1.586384, 11.09302], [3.177931, 3.179841, 0.004482], [4.755292, 4.755676, 1.589849], [3.173668, 3.176971, 3.180623], [4.756177, 4.757153, 4.759334], [3.170707, 3.172533, 6.342082], [4.756177, 4.757153, 7.924829], [3.173668, 3.176971, 9.50354], [4.755292, 4.755676, 11.094314], [3.169081, 6.338704, 0.004482], [4.754567, 7.922088, 1.589647], [3.17021, 6.340088, 3.174003], [4.754413, 7.923566, 4.758365], [3.170384, 6.341429, 6.342082], [4.754413, 7.923566, 7.925798], [3.17021, 6.340088, 9.51016], [4.754567, 7.922088, 11.094517], [3.170542, 9.501126, 0.004482], [4.761187, 11.085205, 1.593104], [3.170413, 9.506499, 3.174729], [4.754559, 11.091597, 4.758072], [3.169718, 9.508484, 6.342082], [4.754559, 11.091597, 7.926091], [3.170413, 9.506499, 9.509434], [4.761187, 11.085205, 11.091059], [6.344386, -0.000473, 0.004482], [7.922645, 1.58467, 1.588801], [6.339707, 0.000574, 3.174293], [7.922645, 1.585979, 4.758103], [6.338666, 0.000997, 6.342082], [7.922645, 1.585979, 7.926061], [6.339707, 0.000574, 9.50987], [7.922645, 1.58467, 11.095362], [6.340151, 3.169039, 0.004482], [7.922645, 4.753692, 1.589155], [6.338636, 3.170579, 3.173995], [7.922645, 4.754658, 4.757838], [6.339247, 3.170494, 6.342082], [7.922645, 4.754658, 7.926325], [6.338636, 3.170579, 9.510168], [7.922645, 4.753692, 11.095009], [6.338679, 6.33797, 0.004482], [7.922645, 7.920747, 1.58982], [6.338929, 6.33861, 3.173849], [7.922645, 7.922887, 4.758265], [6.338829, 6.339289, 6.342082], [7.922645, 7.922887, 7.925898], [6.338929, 6.33861, 9.510314], [7.922645, 7.920747, 11.094343], [6.340766, 9.504041, 0.004482], [7.922645, 11.089643, 1.590143], [6.339898, 9.505023, 3.175614], [7.922645, 11.091682, 4.758684], [6.338402, 9.507517, 6.342082], [7.922645, 11.091682, 7.92548], [6.339898, 9.505023, 9.50855], [7.922645, 11.089643, 11.09402], [9.500904, -0.000473, 0.004482], [11.088166, 1.586384, 1.591143], [9.505584, 0.000574, 3.174293], [11.090434, 1.586401, 4.759143], [9.506624, 0.000997, 6.342082], [11.090434, 1.586401, 7.92502], [9.505584, 0.000574, 9.50987], [11.088166, 1.586384, 11.09302], [9.50514, 3.169039, 0.004482], [11.089998, 4.755676, 1.589849], [9.506655, 3.170579, 3.173995], [11.089113, 4.757153, 4.759334], [9.506043, 3.170494, 6.342082], [11.089113, 4.757153, 7.924829], [9.506655, 3.170579, 9.510168], [11.089998, 4.755676, 11.094314], [9.506612, 6.33797, 0.004482], [11.090724, 7.922088, 1.589647], [9.506362, 6.33861, 3.173849], [11.090877, 7.923566, 4.758365], [9.506461, 6.339289, 6.342082], [11.090877, 7.923566, 7.925798], [9.506362, 6.33861, 9.510314], [11.090724, 7.922088, 11.094517], [9.504525, 9.504041, 0.004482], [11.084104, 11.085205, 1.593104], [9.505393, 9.505023, 3.175614], [11.090732, 11.091597, 4.758072], [9.506889, 9.507517, 6.342082], [11.090732, 11.091597, 7.926091], [9.505393, 9.505023, 9.50855], [11.084104, 11.085205, 11.091059], [1.585045, 0.793488, 0.004482]]}, "relaxed_by_dft_angstrom": {"symbols": ["W", "W", "W", "W", "W", "W", "W", "W", "W", "W", "W", "W", "W", "W", "W", "W", "W", "W", "W", "W", "W", "W", "W", "W", "W", "W", "W", "W", "W", "W", "W", "W", "W", "W", "W", "W", "W", "W", "W", "W", "W", "W", "W", "W", "W", "W", "W", "W", "W", "W", "W", "W", "W", "W", "W", "W", "W", "W", "W", "W", "W", "W", "W", "W", "W", "W", "W", "W", "W", "W", "W", "W", "W", "W", "W", "W", "W", "W", "W", "W", "W", "W", "W", "W", "W", "W", "W", "W", "W", "W", "W", "W", "W", "W", "W", "W", "W", "W", "W", "W", "W", "W", "W", "W", "W", "W", "W", "W", "W", "W", "W", "W", "W", "W", "W", "W", "W", "W", "W", "W", "W", "W", "W", "W", "W", "W", "W", "W", "H"], "cell": [[12.6752, 0.0, 0.0], [0.0, 12.6752, 0.0], [0.0, 0.0, 12.6752]], "positions": [[-0.055094, -0.027534, 0.004482], [1.585045, 1.61451, 1.644621], [-0.003256, -0.000968, 3.176525], [1.585045, 1.587861, 4.762547], [0.00029, 0.00197, 6.342082], [1.585045, 1.587861, 7.921616], [-0.003256, -0.000968, 9.507638], [1.585045, 1.61451, 11.039542], [-0.007956, 3.180022, 0.004482], [1.585045, 4.759909, 1.590579], [-0.004537, 3.178017, 3.181427], [1.585045, 4.758523, 4.760546], [-0.00076, 3.172889, 6.342082], [1.585045, 4.758523, 7.923618], [-0.004537, 3.178017, 9.502736], [1.585045, 4.759909, 11.093584], [0.000606, 6.338421, 0.004482], [1.585045, 7.923754, 1.588921], [-9.9e-05, 6.340744, 3.174203], [1.585045, 7.924129, 4.758324], [-0.000343, 6.341373, 6.342082], [1.585045, 7.924129, 7.925839], [-9.9e-05, 6.340744, 9.509961], [1.585045, 7.923754, 11.095242], [-0.001052, 9.502267, 0.004482], [1.585045, 11.082153, 1.597483], [-0.000598, 9.506146, 3.174773], [1.585045, 11.092958, 4.759941], [0.000413, 9.508301, 6.342082], [1.585045, 11.092958, 7.924222], [-0.000598, 9.506146, 9.509391], [1.585045, 11.082153, 11.08668], [3.225185, -0.027534, 0.004482], [4.757089, 1.587943, 1.592782], [3.173346, -0.000968, 3.176525], [4.755031, 1.585948, 4.759817], [3.169801, 0.00197, 6.342082], [4.755031, 1.585948, 7.924347], [3.173346, -0.000968, 9.507638], [4.757089, 1.587943, 11.091381], [3.178047, 3.180022, 0.004482], [4.755336, 4.756029, 1.590125], [3.174627, 3.178017, 3.181427], [4.756047, 4.756704, 4.758995], [3.170851, 3.172889, 6.342082], [4.756047, 4.756704, 7.925168], [3.174627, 3.178017, 9.502736], [4.755336, 4.756029, 11.094038], [3.169485, 6.338421, 0.004482], [4.754766, 7.921432, 1.589626], [3.17019, 6.340744, 3.174203], [4.754309, 7.923426, 4.758449], [3.170434, 6.341373, 6.342082], [4.754309, 7.923426, 7.925714], [3.17019, 6.340744, 9.509961], [4.754766, 7.921432, 11.094537], [3.171142, 9.502267, 0.004482], [4.76199, 11.084158, 1.594064], [3.170689, 9.506146, 3.174773], [4.755122, 11.0909, 4.758944], [3.169678, 9.508301, 6.342082], [4.755122, 11.0909, 7.925219], [3.170689, 9.506146, 9.509391], [4.76199, 11.084158, 11.0901], [6.343111, -0.000886, 0.004482], [7.922645, 1.585006, 1.589237], [6.34038, 0.001028, 3.174468], [7.922645, 1.585814, 4.758493], [6.339057, 0.001161, 6.342082], [7.922645, 1.585814, 7.92567], [6.34038, 0.001028, 9.509696], [7.922645, 1.585006, 11.094926], [6.340505, 3.169218, 0.004482], [7.922645, 4.753874, 1.589114], [6.339508, 3.171276, 3.174558], [7.922645, 4.754836, 4.758147], [6.339376, 3.170707, 6.342082], [7.922645, 4.754836, 7.926016], [6.339508, 3.171276, 9.509605], [7.922645, 4.753874, 11.095049], [6.338888, 6.338047, 0.004482], [7.922645, 7.920802, 1.58987], [6.339013, 6.33875, 3.173745], [7.922645, 7.92255, 4.758482], [6.339046, 6.339625, 6.342082], [7.922645, 7.92255, 7.925681], [6.339013, 6.33875, 9.510418], [7.922645, 7.920802, 11.094293], [6.341109, 9.503653, 0.004482], [7.922645, 11.089287, 1.590287], [6.339559, 9.505472, 3.175483], [7.922645, 11.091469, 4.758812], [6.338711, 9.50734, 6.342082], [7.922645, 11.091469, 7.925351], [6.339559, 9.505472, 9.50868], [7.922645, 11.089287, 11.093876], [9.50218, -0.000886, 0.004482], [11.088202, 1.587943, 1.592782], [9.50491, 0.001028, 3.174468], [11.090259, 1.585948, 4.759817], [9.506234, 0.001161, 6.342082], [11.090259, 1.585948, 7.924347], [9.50491, 0.001028, 9.509696], [11.088202, 1.587943, 11.091381], [9.504785, 3.169218, 0.004482], [11.089954, 4.756029, 1.590125], [9.505783, 3.171276, 3.174558], [11.089244, 4.756704, 4.758995], [9.505915, 3.170707, 6.342082], [11.089244, 4.756704, 7.925168], [9.505783, 3.171276, 9.509605], [11.089954, 4.756029, 11.094038], [9.506403, 6.338047, 0.004482], [11.090524, 7.921432, 1.589626], [9.506278, 6.33875, 3.173745], [11.090982, 7.923426, 4.758449], [9.506245, 6.339625, 6.342082], [11.090982, 7.923426, 7.925714], [9.506278, 6.33875, 9.510418], [11.090524, 7.921432, 11.094537], [9.504181, 9.503653, 0.004482], [11.0833, 11.084158, 1.594064], [9.505731, 9.505472, 3.175483], [11.090169, 11.0909, 4.758944], [9.50658, 9.50734, 6.342082], [11.090169, 11.0909, 7.925219], [9.505731, 9.505472, 9.50868], [11.0833, 11.084158, 11.0901], [1.585045, 0.793488, 0.004482]]}}, {"cell": "clean Σ3(111) tilt boundary", "k_mesh": [5, 5, 2], "energy_eV": -998118.0298213629, "stress_GPa": [[3.2011, 0.0045, -0.0], [0.0045, 3.2063, 0.0], [-0.0, 0.0, 0.6049]], "total_site_moment_bohr_magnetons": 0.0, "start_made_by": "relaxation in the learned potential PET-OMat", "start_angstrom": {"symbols": ["W", "W", "W", "W", "W", "W", "W", "W", "W", "W", "W", "W", "W", "W", "W", "W", "W", "W", "W", "W", "W", "W", "W", "W", "W", "W", "W", "W", "W", "W", "W", "W", "W", "W", "W", "W", "W", "W", "W", "W", "W", "W", "W", "W", "W", "W", "W", "W", "W", "W", "W", "W", "W", "W", "W", "W", "W", "W", "W", "W", "W", "W", "W", "W", "W", "W", "W", "W", "W", "W", "W", "W", "W", "W", "W", "W", "W", "W", "W", "W", "W", "W", "W", "W", "W", "W", "W", "W", "W", "W", "W", "W", "W", "W", "W", "W"], "cell": [[8.96272, -0.0, -0.0], [4.48136, 7.761943, -0.0], [-2.24068, 1.293657, 22.683283]], "positions": [[3.373783, 1.951391, 17.48035], [5.614534, 3.245007, 18.725477], [7.855053, 4.538757, 19.48855], [3.374066, 1.951228, 20.377689], [5.614447, 3.245057, 21.345914], [7.854928, 4.538829, 22.229298], [1.132801, 0.657908, 0.478503], [3.373283, 1.95168, 1.361887], [5.613664, 3.245509, 2.330112], [1.132676, 0.65798, 3.219251], [3.373195, 1.95173, 3.982324], [5.613946, 3.245346, 5.227451], [5.614208, 3.245195, 16.236951], [3.373164, 4.539063, 15.473301], [3.37325, 1.951699, 14.583852], [5.613972, 3.245331, 13.614098], [3.37338, 4.538938, 12.741907], [3.373524, 1.95154, 11.819066], [5.614205, 3.245197, 10.888735], [1.132989, 0.657799, 9.965894], [3.373757, 1.951406, 9.093703], [5.614479, 3.245039, 8.123949], [1.133206, 0.657674, 7.2345], [3.373521, 1.951542, 6.47085], [5.614463, 5.832362, 17.48035], [7.855214, 7.125979, 18.725477], [10.095733, 8.419729, 19.48855], [5.614745, 5.832199, 20.377689], [7.855127, 7.126029, 21.345914], [10.095608, 8.419801, 22.229298], [3.373481, 4.538879, 0.478503], [5.613963, 5.832651, 1.361887], [7.854344, 7.126481, 2.330112], [3.373356, 4.538952, 3.219251], [5.613875, 5.832702, 3.982324], [7.854626, 7.126318, 5.227451], [7.854888, 7.126167, 16.236951], [5.613844, 8.420034, 15.473301], [5.61393, 5.83267, 14.583852], [7.854652, 7.126303, 13.614098], [5.61406, 8.419909, 12.741907], [5.614204, 5.832512, 11.819066], [7.854885, 7.126169, 10.888735], [3.373669, 4.538771, 9.965894], [5.614437, 5.832377, 9.093703], [7.855159, 7.12601, 8.123949], [3.373886, 4.538646, 7.2345], [5.614201, 5.832514, 6.47085], [-1.107577, 1.951391, 17.48035], [1.133174, 3.245007, 18.725477], [3.373693, 4.538757, 19.48855], [-1.107294, 1.951228, 20.377689], [1.133087, 3.245057, 21.345914], [3.373568, 4.538829, 22.229298], [5.614161, 0.657908, 0.478503], [7.854642, 1.95168, 1.361887], [10.095024, 3.245509, 2.330112], [5.614036, 0.65798, 3.219251], [7.854555, 1.95173, 3.982324], [10.095306, 3.245346, 5.227451], [1.132848, 3.245195, 16.236951], [7.854524, 4.539063, 15.473301], [7.85461, 1.951699, 14.583852], [1.132612, 3.245331, 13.614098], [7.85474, 4.538938, 12.741907], [7.854884, 1.95154, 11.819066], [1.132845, 3.245197, 10.888735], [5.614349, 0.657799, 9.965894], [7.855117, 1.951406, 9.093703], [1.133119, 3.245039, 8.123949], [5.614566, 0.657674, 7.2345], [7.854881, 1.951542, 6.47085], [1.133103, 5.832362, 17.48035], [3.373854, 7.125979, 18.725477], [5.614373, 8.419729, 19.48855], [1.133386, 5.832199, 20.377689], [3.373767, 7.126029, 21.345914], [5.614248, 8.419801, 22.229298], [7.854841, 4.538879, 0.478503], [10.095322, 5.832651, 1.361887], [12.335704, 7.126481, 2.330112], [7.854716, 4.538952, 3.219251], [10.095235, 5.832702, 3.982324], [12.335986, 7.126318, 5.227451], [3.373528, 7.126167, 16.236951], [10.095204, 8.420034, 15.473301], [10.09529, 5.83267, 14.583852], [3.373292, 7.126303, 13.614098], [10.09542, 8.419909, 12.741907], [10.095564, 5.832512, 11.819066], [3.373525, 7.126169, 10.888735], [7.855029, 4.538771, 9.965894], [10.095797, 5.832377, 9.093703], [3.373799, 7.12601, 8.123949], [7.855245, 4.538646, 7.2345], [10.095561, 5.832514, 6.47085]]}, "relaxed_by_dft_angstrom": {"symbols": ["W", "W", "W", "W", "W", "W", "W", "W", "W", "W", "W", "W", "W", "W", "W", "W", "W", "W", "W", "W", "W", "W", "W", "W", "W", "W", "W", "W", "W", "W", "W", "W", "W", "W", "W", "W", "W", "W", "W", "W", "W", "W", "W", "W", "W", "W", "W", "W", "W", "W", "W", "W", "W", "W", "W", "W", "W", "W", "W", "W", "W", "W", "W", "W", "W", "W", "W", "W", "W", "W", "W", "W", "W", "W", "W", "W", "W", "W", "W", "W", "W", "W", "W", "W", "W", "W", "W", "W", "W", "W", "W", "W", "W", "W", "W", "W"], "cell": [[8.96272, 0.0, 0.0], [4.48136, 7.761943, 0.0], [-2.24068, 1.293657, 22.683283]], "positions": [[3.37345, 1.951583, 17.48807], [5.614173, 3.245215, 18.728719], [7.8549, 4.538845, 19.471028], [3.373553, 1.951524, 20.388191], [5.614162, 3.245222, 21.335154], [7.854886, 4.538853, 22.244527], [1.132843, 0.657884, 0.463274], [3.373567, 1.951516, 1.372647], [5.614177, 3.245213, 2.31961], [1.132829, 0.657892, 3.236773], [3.373556, 1.951522, 3.979082], [5.61428, 3.245154, 5.219731], [5.614155, 3.245226, 16.237531], [3.373458, 4.538893, 15.479676], [3.373469, 1.951572, 14.577424], [5.614112, 3.245251, 13.626086], [3.373487, 4.538876, 12.730171], [3.373558, 1.951521, 11.828872], [5.614171, 3.245217, 10.878929], [1.132883, 0.657861, 9.97763], [3.373617, 1.951486, 9.081715], [5.614261, 3.245165, 8.130377], [1.132911, 0.657844, 7.228125], [3.373575, 1.951511, 6.47027], [5.61413, 5.832555, 17.48807], [7.854853, 7.126187, 18.728719], [10.09558, 8.419817, 19.471028], [5.614233, 5.832495, 20.388191], [7.854842, 7.126193, 21.335154], [10.095566, 8.419825, 22.244527], [3.373523, 4.538855, 0.463274], [5.614247, 5.832487, 1.372647], [7.854857, 7.126185, 2.31961], [3.373509, 4.538863, 3.236773], [5.614236, 5.832494, 3.979082], [7.85496, 7.126125, 5.219731], [7.854835, 7.126198, 16.237531], [5.614138, 8.419864, 15.479676], [5.614149, 5.832544, 14.577424], [7.854792, 7.126222, 13.626086], [5.614167, 8.419848, 12.730171], [5.614238, 5.832492, 11.828872], [7.854851, 7.126188, 10.878929], [3.373563, 4.538832, 9.97763], [5.614297, 5.832458, 9.081715], [7.854941, 7.126136, 8.130377], [3.373591, 4.538816, 7.228125], [5.614255, 5.832483, 6.47027], [-1.10791, 1.951583, 17.48807], [1.132813, 3.245215, 18.728719], [3.37354, 4.538845, 19.471028], [-1.107807, 1.951524, 20.388191], [1.132802, 3.245222, 21.335154], [3.373526, 4.538853, 22.244527], [5.614203, 0.657884, 0.463274], [7.854927, 1.951516, 1.372647], [10.095537, 3.245213, 2.31961], [5.614189, 0.657892, 3.236773], [7.854916, 1.951522, 3.979082], [10.09564, 3.245154, 5.219731], [1.132795, 3.245226, 16.237531], [7.854818, 4.538893, 15.479676], [7.854829, 1.951572, 14.577424], [1.132752, 3.245251, 13.626086], [7.854847, 4.538876, 12.730171], [7.854918, 1.951521, 11.828872], [1.132811, 3.245217, 10.878929], [5.614243, 0.657861, 9.97763], [7.854977, 1.951486, 9.081715], [1.132901, 3.245165, 8.130377], [5.614271, 0.657844, 7.228125], [7.854935, 1.951511, 6.47027], [1.13277, 5.832555, 17.48807], [3.373493, 7.126187, 18.728719], [5.61422, 8.419817, 19.471028], [1.132873, 5.832495, 20.388191], [3.373482, 7.126193, 21.335154], [5.614206, 8.419825, 22.244527], [7.854883, 4.538855, 0.463274], [10.095607, 5.832487, 1.372647], [12.336217, 7.126185, 2.31961], [7.854869, 4.538863, 3.236773], [10.095596, 5.832494, 3.979082], [12.33632, 7.126125, 5.219731], [3.373475, 7.126198, 16.237531], [10.095498, 8.419864, 15.479676], [10.095509, 5.832544, 14.577424], [3.373432, 7.126222, 13.626086], [10.095527, 8.419848, 12.730171], [10.095598, 5.832492, 11.828872], [3.373491, 7.126188, 10.878929], [7.854923, 4.538832, 9.97763], [10.095657, 5.832458, 9.081715], [3.373581, 7.126136, 8.130377], [7.854951, 4.538816, 7.228125], [10.095615, 5.832483, 6.47027]]}}, {"cell": "Σ3(111) tilt boundary with one H", "site": "interstitial, 6 neighbours at 1.99–2.45 Å and the next at 3.37", "energy_from_the_grain_eV": -1.149, "k_mesh": [5, 5, 2], "energy_eV": -998134.2118144154, "stress_GPa": [[3.0143, 0.0079, 0.0132], [0.0079, 2.9772, -0.0078], [0.0132, -0.0078, 0.3805]], "total_site_moment_bohr_magnetons": 0.0, "start_made_by": "relaxation in the learned potential PET-OMat", "start_angstrom": {"symbols": ["W", "W", "W", "W", "W", "W", "W", "W", "W", "W", "W", "W", "W", "W", "W", "W", "W", "W", "W", "W", "W", "W", "W", "W", "W", "W", "W", "W", "W", "W", "W", "W", "W", "W", "W", "W", "W", "W", "W", "W", "W", "W", "W", "W", "W", "W", "W", "W", "W", "W", "W", "W", "W", "W", "W", "W", "W", "W", "W", "W", "W", "W", "W", "W", "W", "W", "W", "W", "W", "W", "W", "W", "W", "W", "W", "W", "W", "W", "W", "W", "W", "W", "W", "W", "W", "W", "W", "W", "W", "W", "W", "W", "W", "W", "W", "W", "H"], "cell": [[8.96272, 0.0, 0.0], [4.48136, 7.761943, 0.0], [-2.24068, 1.293657, 22.683283]], "positions": [[3.37667, 1.954355, 17.492032], [5.61679, 3.25, 18.732858], [7.857013, 4.543603, 19.473366], [3.375736, 1.95571, 20.39117], [5.61591, 3.249268, 21.337607], [7.856653, 4.542231, 22.245282], [1.134361, 0.661156, 0.464893], [3.374996, 1.953638, 1.373477], [5.617733, 3.247536, 2.320581], [1.135407, 0.661079, 3.238997], [3.379573, 1.953662, 3.9818], [5.621149, 3.247073, 5.224354], [5.617108, 3.247329, 16.242797], [3.376515, 4.540904, 15.485754], [3.376605, 1.952584, 14.584383], [5.617443, 3.246505, 13.632437], [3.376859, 4.540036, 12.73891], [3.376871, 1.952626, 11.836042], [5.617705, 3.246407, 10.886663], [1.136601, 0.659204, 9.984724], [3.377219, 1.951937, 9.089927], [5.619619, 3.24669, 8.140006], [1.137577, 0.66016, 7.235116], [3.380889, 1.952842, 6.477196], [5.617254, 5.835296, 17.492004], [7.857211, 7.13122, 18.732312], [10.097868, 8.424844, 19.473575], [5.616319, 5.836545, 20.391226], [7.856691, 7.13027, 21.336763], [10.097588, 8.423317, 22.246143], [3.375427, 4.54188, 0.463069], [5.616836, 5.836721, 1.373895], [7.855878, 7.12984, 2.323267], [3.38089, 4.53878, 3.220579], [5.61574, 5.833794, 3.982519], [7.848397, 7.135885, 5.223799], [7.857675, 7.128313, 16.242454], [5.617118, 8.421947, 15.485561], [5.61739, 5.833809, 14.584323], [7.857958, 7.127544, 13.632118], [5.617514, 8.420938, 12.736839], [5.617503, 5.833542, 11.835845], [7.85776, 7.127581, 10.886252], [3.377622, 4.53997, 9.986559], [5.619079, 5.835039, 9.089424], [7.85861, 7.128475, 8.136952], [3.382793, 4.537859, 7.25401], [5.617377, 5.833441, 6.47627], [-1.104755, 1.954284, 17.492058], [1.13554, 3.249642, 18.732667], [3.375944, 4.543652, 19.473386], [-1.105741, 1.955613, 20.391194], [1.134476, 3.249379, 21.337406], [3.37522, 4.542533, 22.245692], [5.615688, 0.661684, 0.464534], [7.856639, 1.954757, 1.374356], [10.094865, 3.248324, 2.318898], [5.616031, 0.664746, 3.239169], [7.86005, 1.952879, 3.982864], [10.105231, 3.224349, 5.224058], [1.135581, 3.247296, 16.242775], [7.85777, 4.540867, 15.485698], [7.857934, 1.952757, 14.584204], [1.135822, 3.246417, 13.632324], [7.858129, 4.540001, 12.736936], [7.858329, 1.952509, 11.83591], [1.136255, 3.245939, 10.886889], [5.617666, 0.659891, 9.985248], [7.858902, 1.953049, 9.089419], [1.134576, 3.247586, 8.141855], [5.617966, 0.664349, 7.235096], [7.861855, 1.952233, 6.47699], [1.136007, 5.835336, 17.492034], [3.376489, 7.131154, 18.732825], [5.616469, 8.424687, 19.473736], [1.134989, 5.836608, 20.388767], [3.375155, 7.130316, 21.337626], [5.615398, 8.423682, 22.246101], [7.85604, 4.542216, 0.46472], [10.095099, 5.837347, 1.367872], [12.336719, 7.130269, 2.321324], [7.853079, 4.540473, 3.2398], [10.081849, 5.847788, 3.968499], [12.359475, 7.147186, 5.224087], [3.376383, 7.128392, 16.24269], [10.098557, 8.422003, 15.485695], [10.098485, 5.833817, 14.584797], [3.376713, 7.127708, 13.632201], [10.098922, 8.42103, 12.737004], [10.09915, 5.833376, 11.836797], [3.377392, 7.127395, 10.88619], [7.857962, 4.540424, 9.984997], [10.097349, 5.835593, 9.095933], [3.376161, 7.128972, 8.139655], [7.854897, 4.53982, 7.234333], [10.083691, 5.847164, 6.490515], [2.386213, 4.944211, 5.228811]]}, "relaxed_by_dft_angstrom": {"symbols": ["W", "W", "W", "W", "W", "W", "W", "W", "W", "W", "W", "W", "W", "W", "W", "W", "W", "W", "W", "W", "W", "W", "W", "W", "W", "W", "W", "W", "W", "W", "W", "W", "W", "W", "W", "W", "W", "W", "W", "W", "W", "W", "W", "W", "W", "W", "W", "W", "W", "W", "W", "W", "W", "W", "W", "W", "W", "W", "W", "W", "W", "W", "W", "W", "W", "W", "W", "W", "W", "W", "W", "W", "W", "W", "W", "W", "W", "W", "W", "W", "W", "W", "W", "W", "W", "W", "W", "W", "W", "W", "W", "W", "W", "W", "W", "W", "H"], "cell": [[8.96272, 0.0, 0.0], [4.48136, 7.761943, 0.0], [-2.24068, 1.293657, 22.683283]], "positions": [[3.375679, 1.95436, 17.492512], [5.616794, 3.24886, 18.731941], [7.857822, 4.54182, 19.472656], [3.376591, 1.955028, 20.389395], [5.617142, 3.248759, 21.337446], [7.858827, 4.542551, 22.245163], [1.136578, 0.661244, 0.466084], [3.377663, 1.952175, 1.37343], [5.621777, 3.247311, 2.319428], [1.137254, 0.661033, 3.239938], [3.380241, 1.954937, 3.982096], [5.613126, 3.249664, 5.22502], [5.617442, 3.247243, 16.24246], [3.376784, 4.541029, 15.486143], [3.376833, 1.953153, 14.585028], [5.617597, 3.247477, 13.63259], [3.376969, 4.541173, 12.739708], [3.376989, 1.954101, 11.835059], [5.617855, 3.247437, 10.88723], [1.136719, 0.659934, 9.984316], [3.377766, 1.95158, 9.090589], [5.621069, 3.246437, 8.139625], [1.136412, 0.66043, 7.233595], [3.380043, 1.952855, 6.477058], [5.616882, 5.835909, 17.492649], [7.856416, 7.130467, 18.731211], [10.099023, 8.423419, 19.472613], [5.617288, 5.835988, 20.389469], [7.859266, 7.12911, 21.337177], [10.099175, 8.422899, 22.245982], [3.376627, 4.542425, 0.467597], [5.620202, 5.836593, 1.374209], [7.859702, 7.129484, 2.324434], [3.381923, 4.539506, 3.211399], [5.614627, 5.834109, 3.983439], [7.848077, 7.132853, 5.226351], [7.858362, 7.128154, 16.242427], [5.617668, 8.421919, 15.486647], [5.617909, 5.834891, 14.585018], [7.858118, 7.128344, 13.631881], [5.617531, 8.422038, 12.737929], [5.617243, 5.834511, 11.834711], [7.857101, 7.129102, 10.886564], [3.376821, 4.541004, 9.983771], [5.619736, 5.835082, 9.089862], [7.859473, 7.128448, 8.135718], [3.381203, 4.539089, 7.259234], [5.615896, 5.83369, 6.475872], [-1.105535, 1.954733, 17.491525], [1.135631, 3.247855, 18.731939], [3.37638, 4.542373, 19.472588], [-1.105425, 1.955322, 20.389638], [1.13582, 3.249552, 21.338147], [3.376847, 4.542455, 22.24509], [5.617604, 0.66153, 0.464667], [7.857635, 1.955523, 1.374871], [10.094835, 3.248242, 2.317759], [5.617928, 0.664455, 3.24177], [7.86146, 1.953245, 3.983556], [10.098615, 3.230172, 5.22488], [1.136059, 3.24725, 16.242513], [7.858183, 4.54093, 15.486066], [7.858377, 1.953596, 14.584266], [1.136179, 3.24706, 13.632455], [7.858585, 4.541126, 12.738035], [7.858485, 1.953751, 11.835397], [1.136709, 3.247382, 10.887416], [5.617574, 0.660447, 9.98554], [7.858125, 1.953954, 9.089018], [1.132469, 3.247448, 8.14189], [5.617849, 0.663577, 7.232583], [7.860555, 1.952834, 6.475123], [1.135291, 5.835824, 17.491759], [3.377137, 7.130139, 18.73193], [5.616697, 8.423444, 19.474783], [1.135659, 5.836252, 20.387579], [3.37581, 7.129414, 21.338448], [5.61618, 8.423948, 22.245449], [7.858317, 4.542784, 0.465199], [10.095063, 5.838772, 1.369195], [12.338615, 7.133343, 2.320433], [7.855798, 4.540895, 3.243979], [10.086835, 5.846393, 3.970025], [12.345937, 7.147607, 5.224679], [3.376821, 7.128417, 16.242531], [10.09889, 8.422009, 15.485963], [10.09879, 5.834661, 14.585772], [3.377244, 7.12864, 13.63243], [10.099071, 8.42178, 12.738168], [10.099803, 5.834491, 11.836248], [3.377402, 7.128293, 10.88663], [7.85815, 4.54151, 9.985147], [10.095811, 5.837162, 9.095799], [3.375649, 7.131594, 8.138912], [7.85576, 4.539519, 7.230927], [10.084813, 5.846236, 6.490434], [2.361389, 4.917522, 5.228944]]}}, {"cell": "Σ3(111) tilt boundary with one H", "site": "interstitial, 4 neighbours at 1.84–1.94 Å and the next at 2.69", "energy_from_the_grain_eV": -0.7, "k_mesh": [5, 5, 2], "energy_eV": -998133.7601347732, "stress_GPa": [[2.7881, -0.0217, -0.0146], [-0.0217, 2.6573, -0.1766], [-0.0146, -0.1766, 0.139]], "total_site_moment_bohr_magnetons": 0.0, "start_made_by": "relaxation in the learned potential PET-OMat", "start_angstrom": {"symbols": ["W", "W", "W", "W", "W", "W", "W", "W", "W", "W", "W", "W", "W", "W", "W", "W", "W", "W", "W", "W", "W", "W", "W", "W", "W", "W", "W", "W", "W", "W", "W", "W", "W", "W", "W", "W", "W", "W", "W", "W", "W", "W", "W", "W", "W", "W", "W", "W", "W", "W", "W", "W", "W", "W", "W", "W", "W", "W", "W", "W", "W", "W", "W", "W", "W", "W", "W", "W", "W", "W", "W", "W", "W", "W", "W", "W", "W", "W", "W", "W", "W", "W", "W", "W", "W", "W", "W", "W", "W", "W", "W", "W", "W", "W", "W", "W", "H"], "cell": [[8.96272, 0.0, 0.0], [4.48136, 7.761943, 0.0], [-2.24068, 1.293657, 22.683283]], "positions": [[3.371306, 1.961706, 17.490001], [5.60408, 3.303525, 18.730662], [7.842054, 4.57634, 19.478819], [3.360966, 2.002356, 20.399754], [5.601981, 3.29952, 21.345912], [7.841581, 4.585107, 22.258105], [1.120642, 0.70387, 0.476321], [3.362108, 1.995154, 1.384305], [5.602517, 3.287533, 2.331702], [1.121982, 0.698003, 3.248015], [3.363593, 1.989403, 3.989411], [5.614507, 3.253122, 5.227671], [5.621743, 3.214204, 16.234159], [3.38655, 4.503241, 15.473878], [3.383572, 1.913491, 14.579398], [5.624652, 3.209994, 13.626132], [3.385591, 4.503979, 12.72991], [3.383061, 1.917198, 11.832086], [5.624194, 3.212827, 10.881413], [1.142582, 0.626905, 9.981643], [3.383042, 1.92245, 9.086823], [5.62371, 3.217414, 8.135891], [1.141474, 0.633143, 7.233879], [3.381442, 1.928595, 6.478208], [5.604975, 5.841276, 17.496528], [7.794719, 7.17296, 18.743585], [10.097466, 8.526047, 19.496595], [5.598342, 5.879958, 20.404567], [7.839597, 7.173869, 21.354164], [10.083354, 8.467843, 22.258187], [3.361699, 4.582938, 0.477367], [5.601761, 5.875904, 1.384225], [7.843445, 7.168439, 2.332346], [3.362588, 4.578703, 3.249926], [5.604539, 5.870658, 3.98933], [7.855067, 7.134306, 5.227864], [7.868264, 7.090106, 16.241216], [5.624256, 8.382097, 15.484608], [5.62473, 5.798916, 14.583404], [7.865413, 7.090919, 13.629983], [5.624308, 8.384755, 12.733489], [5.624324, 5.799659, 11.832915], [7.864472, 7.093968, 10.881909], [3.383701, 4.507943, 9.981104], [5.623568, 5.803543, 9.086936], [7.864335, 7.09835, 8.136178], [3.38223, 4.514153, 7.233687], [5.622235, 5.809668, 6.478189], [-1.109789, 1.954622, 17.490117], [1.122133, 3.281092, 18.733546], [3.360523, 4.586161, 19.477594], [-1.116781, 2.007441, 20.40772], [1.122809, 3.28913, 21.345973], [3.362487, 4.583912, 22.258111], [5.603151, 0.703633, 0.474299], [7.843138, 1.995227, 1.382944], [10.084326, 3.287596, 2.331843], [5.603285, 0.698039, 3.247149], [7.844645, 1.989747, 3.988835], [10.095557, 3.253134, 5.227589], [1.142898, 3.203234, 16.235753], [7.861279, 4.502775, 15.479368], [7.864771, 1.914437, 14.579855], [1.142591, 3.209488, 13.625352], [7.863324, 4.504281, 12.731245], [7.865316, 1.917296, 11.831715], [1.14242, 3.212503, 10.880573], [5.623895, 0.627433, 9.98131], [7.864502, 1.922333, 9.086646], [1.14228, 3.217332, 8.135792], [5.622707, 0.633231, 7.233653], [7.862993, 1.928624, 6.477818], [1.167125, 5.763726, 17.384417], [3.377552, 7.177851, 18.747474], [5.590513, 8.47099, 19.480298], [1.128298, 5.859218, 20.428293], [3.361959, 7.174096, 21.350584], [5.602017, 8.464957, 22.258509], [7.842451, 4.58354, 0.475349], [10.084677, 5.876037, 1.384303], [12.324789, 7.168107, 2.332798], [7.843872, 4.578679, 3.247457], [10.085095, 5.870722, 3.989153], [12.336424, 7.134525, 5.22752], [3.380057, 7.093686, 16.246267], [10.104322, 8.388319, 15.480051], [10.106207, 5.794362, 14.560267], [3.383068, 7.091351, 13.629603], [10.105571, 8.386118, 12.730766], [10.105406, 5.798976, 11.828207], [3.383499, 7.094149, 10.8819], [7.864179, 4.50794, 9.981211], [10.105101, 5.803541, 9.086084], [3.382977, 7.098465, 8.135943], [7.863358, 4.514142, 7.233687], [10.103627, 5.809725, 6.477892], [9.663555, 6.856219, 18.789626]]}, "relaxed_by_dft_angstrom": {"symbols": ["W", "W", "W", "W", "W", "W", "W", "W", "W", "W", "W", "W", "W", "W", "W", "W", "W", "W", "W", "W", "W", "W", "W", "W", "W", "W", "W", "W", "W", "W", "W", "W", "W", "W", "W", "W", "W", "W", "W", "W", "W", "W", "W", "W", "W", "W", "W", "W", "W", "W", "W", "W", "W", "W", "W", "W", "W", "W", "W", "W", "W", "W", "W", "W", "W", "W", "W", "W", "W", "W", "W", "W", "W", "W", "W", "W", "W", "W", "W", "W", "W", "W", "W", "W", "W", "W", "W", "W", "W", "W", "W", "W", "W", "W", "W", "W", "H"], "cell": [[8.96272, 0.0, 0.0], [4.48136, 7.761943, 0.0], [-2.24068, 1.293657, 22.683283]], "positions": [[3.378772, 1.958344, 17.493335], [5.606117, 3.305161, 18.728932], [7.842988, 4.574031, 19.479819], [3.364311, 2.001978, 20.400611], [5.605357, 3.297042, 21.347068], [7.846446, 4.586436, 22.257341], [1.121644, 0.705595, 0.480777], [3.36391, 1.99545, 1.38593], [5.60314, 3.290622, 2.333407], [1.122284, 0.700426, 3.249655], [3.363837, 1.993034, 3.989373], [5.612555, 3.252973, 5.227451], [5.61921, 3.210483, 16.236781], [3.383471, 4.502076, 15.472732], [3.379218, 1.913404, 14.577862], [5.622193, 3.211086, 13.623184], [3.385118, 4.504165, 12.729483], [3.380886, 1.917914, 11.830169], [5.622654, 3.212009, 10.880075], [1.141216, 0.626256, 9.979672], [3.381145, 1.922109, 9.085212], [5.622917, 3.215115, 8.133091], [1.140554, 0.631295, 7.230951], [3.380743, 1.925777, 6.476576], [5.607261, 5.847968, 17.504808], [7.807021, 7.167879, 18.73839], [10.099018, 8.527437, 19.505346], [5.602992, 5.877272, 20.409643], [7.840393, 7.173056, 21.353051], [10.085373, 8.467049, 22.257328], [3.362207, 4.585927, 0.481344], [5.604228, 5.876716, 1.385141], [7.843935, 7.171894, 2.333322], [3.36353, 4.580861, 3.25176], [5.604902, 5.875047, 3.989316], [7.853125, 7.133808, 5.227436], [7.867899, 7.090966, 16.236709], [5.620348, 8.384037, 15.487114], [5.622129, 5.800259, 14.58524], [7.861841, 7.092515, 13.625117], [5.622159, 8.384408, 12.732571], [5.622262, 5.799675, 11.831425], [7.863322, 7.0941, 10.880832], [3.382656, 4.50734, 9.979328], [5.622174, 5.803396, 9.086085], [7.863568, 7.095985, 8.132905], [3.381672, 4.512377, 7.23087], [5.621222, 5.806338, 6.476538], [-1.116238, 1.958668, 17.493177], [1.124248, 3.277387, 18.741303], [3.362503, 4.58614, 19.478908], [-1.11424, 2.007647, 20.409882], [1.123076, 3.284893, 21.349625], [3.36138, 4.585298, 22.255158], [5.605126, 0.705114, 0.477269], [7.844568, 1.996456, 1.382304], [10.084792, 3.291164, 2.334407], [5.605099, 0.700654, 3.248671], [7.844265, 1.994412, 3.990066], [10.093469, 3.253254, 5.228419], [1.141105, 3.205994, 16.245082], [7.857966, 4.500097, 15.476782], [7.864943, 1.914549, 14.578436], [1.140237, 3.209736, 13.626148], [7.859522, 4.503988, 12.730238], [7.864251, 1.917699, 11.830248], [1.14111, 3.212718, 10.882167], [5.622492, 0.626971, 9.979372], [7.86346, 1.921961, 9.085476], [1.140978, 3.215038, 8.133953], [5.621535, 0.631356, 7.230695], [7.86271, 1.925293, 6.476577], [1.158231, 5.771474, 17.372461], [3.384517, 7.176897, 18.744598], [5.598835, 8.462321, 19.484383], [1.131927, 5.859537, 20.422076], [3.364689, 7.175207, 21.350043], [5.604722, 8.465657, 22.259769], [7.843495, 4.58447, 0.478241], [10.0855, 5.877363, 1.385805], [12.325375, 7.171368, 2.33563], [7.84492, 4.580737, 3.248861], [10.083527, 5.87624, 3.989963], [12.334266, 7.134597, 5.228869], [3.371361, 7.092902, 16.246308], [10.101355, 8.392253, 15.475852], [10.102789, 5.794781, 14.554272], [3.381382, 7.092697, 13.626803], [10.1037, 8.386856, 12.730622], [10.104166, 5.798509, 11.82637], [3.381573, 7.093873, 10.881353], [7.862574, 4.50763, 9.979466], [10.103801, 5.802626, 9.084343], [3.381743, 7.096327, 8.133398], [7.8621, 4.512793, 7.230744], [10.104089, 5.805341, 6.476907], [9.683557, 6.840167, 18.802253]]}}, {"cell": "clean Σ5(310) tilt boundary", "k_mesh": [4, 3, 2], "energy_eV": -1122879.6833611936, "stress_GPa": [[5.3505, -0.0, -0.0], [-0.0, 3.3657, -0.0], [-0.0, -0.0, 0.2856]], "total_site_moment_bohr_magnetons": 0.0, "start_made_by": "relaxation in the learned potential PET-OMat", "start_angstrom": {"symbols": ["W", "W", "W", "W", "W", "W", "W", "W", "W", "W", "W", "W", "W", "W", "W", "W", "W", "W", "W", "W", "W", "W", "W", "W", "W", "W", "W", "W", "W", "W", "W", "W", "W", "W", "W", "W", "W", "W", "W", "W", "W", "W", "W", "W", "W", "W", "W", "W", "W", "W", "W", "W", "W", "W", "W", "W", "W", "W", "W", "W", "W", "W", "W", "W", "W", "W", "W", "W", "W", "W", "W", "W", "W", "W", "W", "W", "W", "W", "W", "W", "W", "W", "W", "W", "W", "W", "W", "W", "W", "W", "W", "W", "W", "W", "W", "W", "W", "W", "W", "W", "W", "W", "W", "W", "W", "W", "W", "W"], "cell": [[9.5064, 0.0, 0.0], [0.0, 10.020625, -0.0], [0.0, 0.0, 18.675206]], "positions": [[2.373036, 4.049415, 14.532093], [3.667235, 2.016267, 15.774028], [3.725442, 5.015273, 16.673245], [2.123932, 3.023642, 17.701114], [0.545757, 0.999343, 0.038928], [3.714557, 4.023416, 1.012449], [2.123932, 1.999118, 2.02547], [2.141042, 5.017799, 3.053339], [3.667235, 3.006492, 3.952556], [1.078836, 2.016267, 13.290159], [2.605029, 0.00496, 12.390942], [2.622139, 3.023642, 11.363073], [1.031514, 0.999343, 10.350052], [8.953514, 9.033728, 9.376531], [2.622139, 1.999118, 8.363511], [1.020629, 0.007487, 7.335642], [1.078836, 3.006492, 6.436425], [2.373036, 0.973344, 5.19449], [3.957436, 9.059728, 14.532093], [5.251635, 7.02658, 15.774028], [5.309842, 0.00496, 16.673245], [3.708332, 8.033954, 17.701114], [2.130157, 6.009656, 0.038928], [5.298957, 9.033728, 1.012449], [3.708332, 7.00943, 2.02547], [3.725442, 0.007487, 3.053339], [5.251635, 8.016805, 3.952556], [2.663236, 7.02658, 13.290159], [4.189429, 5.015273, 12.390942], [4.206539, 8.033954, 11.363073], [2.615914, 6.009656, 10.350052], [1.031514, 4.023416, 9.376531], [4.206539, 7.00943, 8.363511], [2.605029, 5.017799, 7.335642], [2.663236, 8.016805, 6.436425], [3.957436, 5.983657, 5.19449], [5.541836, 4.049415, 14.532093], [6.836035, 2.016267, 15.774028], [6.894242, 5.015273, 16.673245], [5.292732, 3.023642, 17.701114], [3.714557, 0.999343, 0.038928], [6.883357, 4.023416, 1.012449], [5.292732, 1.999118, 2.02547], [5.309842, 5.017799, 3.053339], [6.836035, 3.006492, 3.952556], [4.247636, 2.016267, 13.290159], [5.773829, 0.00496, 12.390942], [5.790939, 3.023642, 11.363073], [4.200314, 0.999343, 10.350052], [2.615914, 9.033728, 9.376531], [5.790939, 1.999118, 8.363511], [4.189429, 0.007487, 7.335642], [4.247636, 3.006492, 6.436425], [5.541836, 0.973344, 5.19449], [7.126236, 9.059728, 14.532093], [8.420435, 7.02658, 15.774028], [8.478642, 0.00496, 16.673245], [6.877132, 8.033954, 17.701114], [5.298957, 6.009656, 0.038928], [8.467757, 9.033728, 1.012449], [6.877132, 7.00943, 2.02547], [6.894242, 0.007487, 3.053339], [8.420435, 8.016805, 3.952556], [5.832036, 7.02658, 13.290159], [7.358229, 5.015273, 12.390942], [7.375339, 8.033954, 11.363073], [5.784714, 6.009656, 10.350052], [4.200314, 4.023416, 9.376531], [7.375339, 7.00943, 8.363511], [5.773829, 5.017799, 7.335642], [5.832036, 8.016805, 6.436425], [7.126236, 5.983657, 5.19449], [8.710636, 4.049415, 14.532093], [0.498435, 2.016267, 15.774028], [0.556642, 5.015273, 16.673245], [8.461532, 3.023642, 17.701114], [6.883357, 0.999343, 0.038928], [0.545757, 4.023416, 1.012449], [8.461532, 1.999118, 2.02547], [8.478642, 5.017799, 3.053339], [0.498435, 3.006492, 3.952556], [7.416436, 2.016267, 13.290159], [8.942629, 0.00496, 12.390942], [8.959739, 3.023642, 11.363073], [7.369114, 0.999343, 10.350052], [5.784714, 9.033728, 9.376531], [8.959739, 1.999118, 8.363511], [7.358229, 0.007487, 7.335642], [7.416436, 3.006492, 6.436425], [8.710636, 0.973344, 5.19449], [0.788636, 9.059728, 14.532093], [2.082835, 7.02658, 15.774028], [2.141042, 0.00496, 16.673245], [0.539532, 8.033954, 17.701114], [8.467757, 6.009656, 0.038928], [2.130157, 9.033728, 1.012449], [0.539532, 7.00943, 2.02547], [0.556642, 0.007487, 3.053339], [2.082835, 8.016805, 3.952556], [9.000836, 7.02658, 13.290159], [1.020629, 5.015273, 12.390942], [1.037739, 8.033954, 11.363073], [8.953514, 6.009656, 10.350052], [7.369114, 4.023416, 9.376531], [1.037739, 7.00943, 8.363511], [8.942629, 5.017799, 7.335642], [9.000836, 8.016805, 6.436425], [0.788636, 5.983657, 5.19449]]}, "relaxed_by_dft_angstrom": {"symbols": ["W", "W", "W", "W", "W", "W", "W", "W", "W", "W", "W", "W", "W", "W", "W", "W", "W", "W", "W", "W", "W", "W", "W", "W", "W", "W", "W", "W", "W", "W", "W", "W", "W", "W", "W", "W", "W", "W", "W", "W", "W", "W", "W", "W", "W", "W", "W", "W", "W", "W", "W", "W", "W", "W", "W", "W", "W", "W", "W", "W", "W", "W", "W", "W", "W", "W", "W", "W", "W", "W", "W", "W", "W", "W", "W", "W", "W", "W", "W", "W", "W", "W", "W", "W", "W", "W", "W", "W", "W", "W", "W", "W", "W", "W", "W", "W", "W", "W", "W", "W", "W", "W", "W", "W", "W", "W", "W", "W"], "cell": [[9.5064, 0.0, 0.0], [0.0, 10.020625, 0.0], [0.0, 0.0, 18.675206]], "positions": [[2.373036, 4.037517, 14.532093], [3.594431, 2.003115, 15.765223], [3.662428, 5.007804, 16.67887], [2.076861, 3.022158, 17.704202], [0.490946, 1.002311, 0.036377], [3.659746, 4.020448, 1.015001], [2.076861, 2.000601, 2.022382], [2.078028, 5.025268, 3.047714], [3.594431, 3.019645, 3.961361], [1.15164, 2.003115, 13.298964], [2.668043, -0.002508, 12.385317], [2.66921, 3.022158, 11.359985], [1.086325, 1.002311, 10.352604], [9.008325, 9.030761, 9.37398], [2.66921, 2.000601, 8.366599], [1.083643, 0.014955, 7.341267], [1.15164, 3.019645, 6.42762], [2.373036, 0.985242, 5.19449], [3.957436, 9.047829, 14.532093], [5.178831, 7.013427, 15.765223], [5.246828, -0.002508, 16.67887], [3.661261, 8.032471, 17.704202], [2.075346, 6.012623, 0.036377], [5.244146, 9.030761, 1.015001], [3.661261, 7.010914, 2.022382], [3.662428, 0.014955, 3.047714], [5.178831, 8.029957, 3.961361], [2.73604, 7.013427, 13.298964], [4.252443, 5.007804, 12.385317], [4.25361, 8.032471, 11.359985], [2.670725, 6.012623, 10.352604], [1.086325, 4.020448, 9.37398], [4.25361, 7.010914, 8.366599], [2.668043, 5.025268, 7.341267], [2.73604, 8.029957, 6.42762], [3.957436, 5.995555, 5.19449], [5.541836, 4.037517, 14.532093], [6.763231, 2.003115, 15.765223], [6.831228, 5.007804, 16.67887], [5.245661, 3.022158, 17.704202], [3.659746, 1.002311, 0.036377], [6.828546, 4.020448, 1.015001], [5.245661, 2.000601, 2.022382], [5.246828, 5.025268, 3.047714], [6.763231, 3.019645, 3.961361], [4.32044, 2.003115, 13.298964], [5.836843, -0.002508, 12.385317], [5.83801, 3.022158, 11.359985], [4.255125, 1.002311, 10.352604], [2.670725, 9.030761, 9.37398], [5.83801, 2.000601, 8.366599], [4.252443, 0.014955, 7.341267], [4.32044, 3.019645, 6.42762], [5.541836, 0.985242, 5.19449], [7.126236, 9.047829, 14.532093], [8.347631, 7.013427, 15.765223], [8.415628, -0.002508, 16.67887], [6.830061, 8.032471, 17.704202], [5.244146, 6.012623, 0.036377], [8.412946, 9.030761, 1.015001], [6.830061, 7.010914, 2.022382], [6.831228, 0.014955, 3.047714], [8.347631, 8.029957, 3.961361], [5.90484, 7.013427, 13.298964], [7.421243, 5.007804, 12.385317], [7.42241, 8.032471, 11.359985], [5.839525, 6.012623, 10.352604], [4.255125, 4.020448, 9.37398], [7.42241, 7.010914, 8.366599], [5.836843, 5.025268, 7.341267], [5.90484, 8.029957, 6.42762], [7.126236, 5.995555, 5.19449], [8.710636, 4.037517, 14.532093], [0.425631, 2.003115, 15.765223], [0.493628, 5.007804, 16.67887], [8.414461, 3.022158, 17.704202], [6.828546, 1.002311, 0.036377], [0.490946, 4.020448, 1.015001], [8.414461, 2.000601, 2.022382], [8.415628, 5.025268, 3.047714], [0.425631, 3.019645, 3.961361], [7.48924, 2.003115, 13.298964], [9.005643, -0.002508, 12.385317], [9.00681, 3.022158, 11.359985], [7.423925, 1.002311, 10.352604], [5.839525, 9.030761, 9.37398], [9.00681, 2.000601, 8.366599], [7.421243, 0.014955, 7.341267], [7.48924, 3.019645, 6.42762], [8.710636, 0.985242, 5.19449], [0.788636, 9.047829, 14.532093], [2.010031, 7.013427, 15.765223], [2.078028, -0.002508, 16.67887], [0.492461, 8.032471, 17.704202], [8.412946, 6.012623, 0.036377], [2.075346, 9.030761, 1.015001], [0.492461, 7.010914, 2.022382], [0.493628, 0.014955, 3.047714], [2.010031, 8.029957, 3.961361], [9.07364, 7.013427, 13.298964], [1.083643, 5.007804, 12.385317], [1.08481, 8.032471, 11.359985], [9.008325, 6.012623, 10.352604], [7.423925, 4.020448, 9.37398], [1.08481, 7.010914, 8.366599], [9.005643, 5.025268, 7.341267], [9.07364, 8.029957, 6.42762], [0.788636, 5.995555, 5.19449]]}}, {"cell": "Σ5(310) tilt boundary with one H", "site": "interstitial, 3 neighbours at 1.96–2.00 Å and the next at 2.39", "energy_from_the_grain_eV": -1.046, "k_mesh": [4, 3, 2], "energy_eV": -1122895.761543278, "stress_GPa": [[5.1452, -0.01, 0.1492], [-0.01, 3.158, 0.018], [0.1492, 0.018, 0.0235]], "total_site_moment_bohr_magnetons": 0.0, "start_made_by": "relaxation in the learned potential PET-OMat", "start_angstrom": {"symbols": ["W", "W", "W", "W", "W", "W", "W", "W", "W", "W", "W", "W", "W", "W", "W", "W", "W", "W", "W", "W", "W", "W", "W", "W", "W", "W", "W", "W", "W", "W", "W", "W", "W", "W", "W", "W", "W", "W", "W", "W", "W", "W", "W", "W", "W", "W", "W", "W", "W", "W", "W", "W", "W", "W", "W", "W", "W", "W", "W", "W", "W", "W", "W", "W", "W", "W", "W", "W", "W", "W", "W", "W", "W", "W", "W", "W", "W", "W", "W", "W", "W", "W", "W", "W", "W", "W", "W", "W", "W", "W", "W", "W", "W", "W", "W", "W", "W", "W", "W", "W", "W", "W", "W", "W", "W", "W", "W", "W", "H"], "cell": [[9.5064, 0.0, 0.0], [0.0, 10.020625, 0.0], [0.0, 0.0, 18.675206]], "positions": [[2.374035, 4.035733, 14.53984], [3.601433, 2.0034, 15.771174], [3.669604, 5.005694, 16.684361], [2.085279, 3.020517, 17.71103], [0.500754, 1.00096, 0.039939], [3.669715, 4.019858, 1.020185], [2.087862, 2.001829, 2.029828], [2.086322, 5.025754, 3.054179], [3.610303, 3.025095, 3.963807], [1.14743, 2.000118, 13.30497], [2.663179, -0.005133, 12.393356], [2.663792, 3.01901, 11.367256], [1.079306, 0.99857, 10.360384], [8.998231, 9.027387, 9.38896], [2.663161, 1.999142, 8.375395], [1.073904, 0.012295, 7.369209], [1.145325, 3.019836, 6.435435], [2.395903, 0.977611, 5.206286], [3.958521, 9.044725, 14.539675], [5.186156, 7.012342, 15.77118], [5.254114, -0.004096, 16.682997], [3.670998, 8.03041, 17.709038], [2.084414, 6.010559, 0.041655], [5.256331, 9.02903, 1.017765], [3.673643, 7.009701, 2.026401], [3.677988, 0.017049, 3.0473], [5.193552, 8.031461, 3.964272], [2.731161, 7.009362, 13.304877], [4.247464, 5.004727, 12.392631], [4.248059, 8.028771, 11.368253], [2.664146, 6.008818, 10.359708], [1.079747, 4.016214, 9.38139], [4.243038, 7.009531, 8.373234], [2.661881, 5.023177, 7.3478], [2.716268, 8.027619, 6.434843], [3.962798, 5.996129, 5.201735], [5.542957, 4.035522, 14.539588], [6.770068, 2.003068, 15.771418], [6.838369, 5.005469, 16.684647], [5.254404, 3.020645, 17.7105], [3.669906, 1.001728, 0.040195], [6.83861, 4.019523, 1.020896], [5.257117, 2.000213, 2.02778], [5.256477, 5.026441, 3.054412], [6.774055, 3.018966, 3.967074], [4.315938, 1.999981, 13.304778], [5.831796, -0.004948, 12.394009], [5.83266, 3.019049, 11.367334], [4.248074, 0.998401, 10.360394], [2.663141, 9.026892, 9.384029], [5.829254, 1.998152, 8.375423], [4.242766, 0.011212, 7.347147], [4.312731, 3.019097, 6.435864], [5.545312, 0.988379, 5.201999], [7.12733, 9.044562, 14.539312], [8.354795, 7.012242, 15.771246], [8.422728, -0.00424, 16.683241], [6.838628, 8.030014, 17.709043], [5.254355, 6.009865, 0.040735], [8.422839, 9.028716, 1.016617], [6.842346, 7.0114, 2.029785], [6.843291, 0.013314, 3.055612], [8.365409, 8.026362, 3.968353], [5.89969, 7.009438, 13.30487], [7.416294, 5.004842, 12.393075], [7.416049, 8.028888, 11.368515], [5.831861, 6.008012, 10.361476], [4.247728, 4.017425, 9.381527], [7.412292, 7.007599, 8.376656], [5.829382, 5.024457, 7.349821], [5.891403, 8.028627, 6.437548], [7.124957, 5.99472, 5.201524], [8.711792, 4.035813, 14.539477], [0.432265, 2.003376, 15.770744], [0.500523, 5.005748, 16.684638], [8.423278, 3.02072, 17.710375], [6.838171, 1.000539, 0.041488], [0.500523, 4.018778, 1.020455], [8.422785, 2.001134, 2.026486], [8.423511, 5.026318, 3.054518], [0.433444, 3.027252, 3.964377], [7.484693, 2.000193, 13.305073], [9.000822, -0.004812, 12.394629], [9.001904, 3.018692, 11.36674], [7.416611, 0.999255, 10.361558], [5.830288, 9.027079, 9.384183], [8.998417, 1.998989, 8.373132], [7.408737, 0.014253, 7.353507], [7.474416, 3.024473, 6.439602], [8.697017, 0.976171, 5.201823], [0.789727, 9.043956, 14.539506], [2.017445, 7.012053, 15.771076], [2.085168, -0.003848, 16.682096], [0.501231, 8.030553, 17.708511], [8.422136, 6.010937, 0.042478], [2.088565, 9.029458, 1.012328], [0.503272, 7.010296, 2.025822], [0.505658, 0.017182, 3.029745], [2.042068, 8.022958, 3.951029], [9.068587, 7.009045, 13.305013], [1.079026, 5.004808, 12.39252], [1.079371, 8.029085, 11.368836], [9.001927, 6.008166, 10.360776], [7.417037, 4.017612, 9.382597], [1.075682, 7.007263, 8.377693], [8.999941, 5.021481, 7.348897], [9.042609, 8.02022, 6.453072], [0.791212, 6.004739, 5.202426], [0.796688, 9.879325, 5.070254]]}, "relaxed_by_dft_angstrom": {"symbols": ["W", "W", "W", "W", "W", "W", "W", "W", "W", "W", "W", "W", "W", "W", "W", "W", "W", "W", "W", "W", "W", "W", "W", "W", "W", "W", "W", "W", "W", "W", "W", "W", "W", "W", "W", "W", "W", "W", "W", "W", "W", "W", "W", "W", "W", "W", "W", "W", "W", "W", "W", "W", "W", "W", "W", "W", "W", "W", "W", "W", "W", "W", "W", "W", "W", "W", "W", "W", "W", "W", "W", "W", "W", "W", "W", "W", "W", "W", "W", "W", "W", "W", "W", "W", "W", "W", "W", "W", "W", "W", "W", "W", "W", "W", "W", "W", "W", "W", "W", "W", "W", "W", "W", "W", "W", "W", "W", "W", "H"], "cell": [[9.5064, 0.0, 0.0], [0.0, 10.020625, 0.0], [0.0, 0.0, 18.675206]], "positions": [[2.374259, 4.03668, 14.539959], [3.5946, 2.002417, 15.7714], [3.664288, 5.005789, 16.685009], [2.078253, 3.020639, 17.710571], [0.495191, 1.000853, 0.040122], [3.664286, 4.020711, 1.019415], [2.083045, 2.00253, 2.031389], [2.080686, 5.02503, 3.053591], [3.606304, 3.025217, 3.96512], [1.155048, 2.001303, 13.306665], [2.668852, -0.005756, 12.394058], [2.670075, 3.019407, 11.368645], [1.084552, 0.999518, 10.36167], [9.004142, 9.027459, 9.390428], [2.668781, 2.001178, 8.376445], [1.07804, 0.009642, 7.372731], [1.147977, 3.016909, 6.439096], [2.398945, 0.979233, 5.207489], [3.957472, 9.046823, 14.54021], [5.179821, 7.010991, 15.771144], [5.248698, -0.004337, 16.683354], [3.664675, 8.030658, 17.708609], [2.078517, 6.010971, 0.041462], [5.250319, 9.029415, 1.018261], [3.666496, 7.009992, 2.027501], [3.675793, 0.015165, 3.045491], [5.187961, 8.026272, 3.966944], [2.73823, 7.010196, 13.306565], [4.253042, 5.004276, 12.39296], [4.254122, 8.029822, 11.370131], [2.670203, 6.009967, 10.361138], [1.085346, 4.017884, 9.383785], [4.24997, 7.010445, 8.374819], [2.665455, 5.023195, 7.346747], [2.727563, 8.025823, 6.432392], [3.961797, 5.99076, 5.202572], [5.543132, 4.035993, 14.53898], [6.763546, 2.001494, 15.772511], [6.83294, 5.00507, 16.685953], [5.247577, 3.020627, 17.709426], [3.663863, 1.002046, 0.041086], [6.832944, 4.020012, 1.021165], [5.251099, 2.000359, 2.028621], [5.252289, 5.023652, 3.05364], [6.771101, 3.017133, 3.968841], [4.322849, 2.000943, 13.306065], [5.837326, -0.004895, 12.39487], [5.838603, 3.019913, 11.368924], [4.25358, 0.999773, 10.360739], [2.669211, 9.027583, 9.383569], [5.835518, 1.998792, 8.375381], [4.246595, 0.013393, 7.346729], [4.31737, 3.019165, 6.435954], [5.545285, 0.982936, 5.202904], [7.12866, 9.046939, 14.538196], [8.347841, 7.010281, 15.771862], [8.41708, -0.005052, 16.683815], [6.831447, 8.030234, 17.708077], [5.247957, 6.011459, 0.041181], [8.41587, 9.02826, 1.017615], [6.835891, 7.01159, 2.029896], [6.840166, 0.013783, 3.05544], [8.352286, 8.022649, 3.974059], [5.906405, 7.011359, 13.3076], [7.421559, 5.005291, 12.394482], [7.421822, 8.030008, 11.36995], [5.837717, 6.010506, 10.362894], [4.252977, 4.018517, 9.382082], [7.419008, 7.008045, 8.378327], [5.834479, 5.02392, 7.352293], [5.897234, 8.025153, 6.437888], [7.123625, 5.988455, 5.201449], [8.711679, 4.036551, 14.538339], [0.425276, 2.001856, 15.771838], [0.495412, 5.005591, 16.684403], [8.416214, 3.020691, 17.709267], [6.832623, 1.000892, 0.041878], [0.494969, 4.020041, 1.019061], [8.417079, 2.003176, 2.025452], [8.420277, 5.025081, 3.05516], [0.428519, 3.025352, 3.962131], [7.491649, 2.001705, 13.306889], [9.006026, -0.004255, 12.396016], [9.008215, 3.019312, 11.368082], [7.422291, 1.000521, 10.361834], [5.836248, 9.028445, 9.385107], [9.004025, 1.999394, 8.372948], [7.413623, 0.014147, 7.35438], [7.478422, 3.027235, 6.441494], [8.693732, 0.97408, 5.203474], [0.789842, 9.045212, 14.539263], [2.011446, 7.011107, 15.771593], [2.080167, -0.003502, 16.682253], [0.494623, 8.030868, 17.707806], [8.416018, 6.010945, 0.042042], [2.082862, 9.028617, 1.01252], [0.49631, 7.010708, 2.025388], [0.50396, 0.018585, 3.02452], [2.031747, 8.019154, 3.950588], [9.075199, 7.010652, 13.307018], [1.084517, 5.004694, 12.393726], [1.085337, 8.029921, 11.370585], [9.007729, 6.009342, 10.362587], [7.422441, 4.019312, 9.385275], [1.083416, 7.007524, 8.379031], [9.006352, 5.021768, 7.35093], [9.050248, 8.016492, 6.459569], [0.7897, 5.999541, 5.202941], [0.799526, 9.893275, 4.998528]]}}, {"cell": "Σ5(310) tilt boundary with one H", "site": "interstitial, with like sites only 2.55 Å apart, 4 neighbours at 1.87–1.94 Å and the next at 2.77", "energy_from_the_grain_eV": -0.73, "k_mesh": [4, 3, 2], "energy_eV": -1122895.4437786876, "stress_GPa": [[4.9538, -0.0078, -0.1962], [-0.0078, 3.1866, 0.0914], [-0.1962, 0.0914, -0.199]], "total_site_moment_bohr_magnetons": 0.0, "start_made_by": "relaxation in the learned potential PET-OMat", "start_angstrom": {"symbols": ["W", "W", "W", "W", "W", "W", "W", "W", "W", "W", "W", "W", "W", "W", "W", "W", "W", "W", "W", "W", "W", "W", "W", "W", "W", "W", "W", "W", "W", "W", "W", "W", "W", "W", "W", "W", "W", "W", "W", "W", "W", "W", "W", "W", "W", "W", "W", "W", "W", "W", "W", "W", "W", "W", "W", "W", "W", "W", "W", "W", "W", "W", "W", "W", "W", "W", "W", "W", "W", "W", "W", "W", "W", "W", "W", "W", "W", "W", "W", "W", "W", "W", "W", "W", "W", "W", "W", "W", "W", "W", "W", "W", "W", "W", "W", "W", "W", "W", "W", "W", "W", "W", "W", "W", "W", "W", "W", "W", "H"], "cell": [[9.5064, 0.0, 0.0], [0.0, 10.020625, 0.0], [0.0, 0.0, 18.675206]], "positions": [[2.370953, 4.042896, 14.542521], [3.615702, 2.007249, 15.775649], [3.695274, 5.00412, 16.692963], [2.099679, 3.02319, 17.716124], [0.510326, 1.0051, 0.044874], [3.679993, 4.020987, 1.025288], [2.092943, 2.002679, 2.031849], [2.091602, 5.027781, 3.059535], [3.607743, 3.022434, 3.966966], [1.12729, 2.008237, 13.300658], [2.647249, 0.002204, 12.398239], [2.649523, 3.025645, 11.364186], [1.068169, 1.005195, 10.357688], [8.990146, 9.033601, 9.375198], [2.653054, 2.00254, 8.372464], [1.070971, 0.017227, 7.345992], [1.138916, 3.021858, 6.435579], [2.374457, 0.989917, 5.202431], [3.962114, 9.045594, 14.543982], [5.216566, 7.016388, 15.77873], [5.268647, -0.000215, 16.685207], [3.695178, 8.03785, 17.728013], [2.098976, 6.01178, 0.053902], [5.267321, 9.03501, 1.02827], [3.679076, 7.012442, 2.03358], [3.67603, 0.01851, 3.058868], [5.192724, 8.032905, 3.967082], [2.707099, 7.009251, 13.305508], [4.226287, 5.012676, 12.393542], [4.226189, 8.034733, 11.366591], [2.647403, 6.013573, 10.357697], [1.067378, 4.022826, 9.378873], [4.235076, 7.012744, 8.372015], [2.65426, 5.027119, 7.346478], [2.72266, 8.032352, 6.436011], [3.958995, 6.000346, 5.202232], [5.542013, 4.041097, 14.540268], [6.785475, 2.008985, 15.772721], [6.857544, 5.00932, 16.686104], [5.268838, 3.018774, 17.716013], [3.681192, 1.003781, 0.047653], [6.849702, 4.021287, 1.022748], [5.262901, 2.002859, 2.031864], [5.260937, 5.028048, 3.05809], [6.776651, 3.022367, 3.966014], [4.300409, 2.010166, 13.303415], [5.815355, 0.001602, 12.391873], [5.815727, 3.021086, 11.36205], [4.234937, 1.003786, 10.358467], [2.652258, 9.033289, 9.380813], [5.821126, 2.002753, 8.371267], [4.238379, 0.017129, 7.346548], [4.306783, 3.021701, 6.435858], [5.543462, 0.990105, 5.202121], [7.123889, 9.047827, 14.535188], [8.371172, 7.003939, 15.774372], [8.436431, -0.004007, 16.680949], [6.85586, 8.034576, 17.716158], [5.269002, 6.011853, 0.048857], [8.432752, 9.032769, 1.023354], [6.848733, 7.012285, 2.031285], [6.845055, 0.018419, 3.057029], [8.360763, 8.033005, 3.966254], [5.868845, 7.015642, 13.298258], [7.38925, 5.004916, 12.384064], [7.388745, 8.039204, 11.347224], [5.814285, 6.012726, 10.353847], [4.234918, 4.021876, 9.37965], [7.404507, 7.012383, 8.368919], [5.822479, 5.026813, 7.345101], [5.890684, 8.032269, 6.434793], [7.1277, 6.000256, 5.20177], [8.713108, 4.03878, 14.537789], [0.450662, 2.003159, 15.772627], [0.526285, 5.006809, 16.691522], [8.436833, 3.023291, 17.713486], [6.850121, 1.003358, 0.044013], [0.510708, 4.022402, 1.023492], [8.430998, 2.002363, 2.03046], [8.429374, 5.02808, 3.05687], [0.438239, 3.022526, 3.966542], [7.468925, 2.006323, 13.299851], [8.984209, 0.003562, 12.384156], [8.985503, 3.025035, 11.360372], [7.403649, 1.004044, 10.355019], [5.816363, 9.035187, 9.374378], [8.991004, 2.002428, 8.370964], [7.407561, 0.017015, 7.344735], [7.475671, 3.021486, 6.435012], [8.712483, 0.989875, 5.201897], [0.801047, 9.117393, 14.530638], [2.103692, 7.01879, 15.823489], [2.101128, 0.002219, 16.694715], [0.516843, 8.037048, 17.723625], [8.436146, 6.013079, 0.044563], [2.095316, 9.033604, 1.028473], [0.509548, 7.012309, 2.031954], [0.506464, 0.018467, 3.05779], [2.023074, 8.033501, 3.967643], [8.981053, 7.01139, 13.240259], [1.05424, 5.013652, 12.388042], [1.062288, 8.036061, 11.360503], [8.984667, 6.011893, 10.346416], [7.404102, 4.021353, 9.376891], [1.067821, 7.01277, 8.371798], [8.991824, 5.026342, 7.342907], [9.060696, 8.032897, 6.43463], [0.790248, 6.001151, 5.202024], [0.600538, 7.259368, 14.698978]]}, "relaxed_by_dft_angstrom": {"symbols": ["W", "W", "W", "W", "W", "W", "W", "W", "W", "W", "W", "W", "W", "W", "W", "W", "W", "W", "W", "W", "W", "W", "W", "W", "W", "W", "W", "W", "W", "W", "W", "W", "W", "W", "W", "W", "W", "W", "W", "W", "W", "W", "W", "W", "W", "W", "W", "W", "W", "W", "W", "W", "W", "W", "W", "W", "W", "W", "W", "W", "W", "W", "W", "W", "W", "W", "W", "W", "W", "W", "W", "W", "W", "W", "W", "W", "W", "W", "W", "W", "W", "W", "W", "W", "W", "W", "W", "W", "W", "W", "W", "W", "W", "W", "W", "W", "W", "W", "W", "W", "W", "W", "W", "W", "W", "W", "W", "W", "H"], "cell": [[9.5064, 0.0, 0.0], [0.0, 10.020625, 0.0], [0.0, 0.0, 18.675206]], "positions": [[2.368091, 4.044496, 14.541864], [3.602694, 2.003076, 15.773716], [3.67908, 5.001411, 16.691211], [2.085068, 3.019381, 17.71524], [0.497786, 1.000462, 0.045148], [3.66623, 4.016768, 1.024359], [2.081609, 1.999698, 2.032023], [2.08213, 5.023849, 3.058537], [3.597233, 3.019282, 3.968482], [1.14358, 2.010937, 13.299015], [2.663245, 0.005491, 12.391798], [2.665277, 3.028497, 11.362434], [1.083333, 1.009221, 10.353885], [9.005431, 9.036323, 9.372499], [2.66772, 2.005232, 8.369482], [1.082804, 0.019366, 7.344742], [1.152294, 3.022637, 6.43245], [2.373797, 0.986593, 5.200294], [3.968606, 9.052264, 14.540025], [5.197401, 7.014951, 15.775407], [5.255993, -0.003987, 16.687465], [3.676222, 8.03143, 17.723941], [2.085193, 6.008909, 0.053166], [5.253324, 9.03112, 1.0288], [3.666121, 7.008877, 2.033293], [3.665858, 0.014474, 3.058661], [5.181915, 8.029091, 3.969153], [2.738453, 7.014348, 13.299489], [4.245734, 5.014051, 12.391304], [4.246282, 8.03824, 11.362033], [2.664119, 6.016709, 10.355009], [1.082511, 4.025902, 9.377321], [4.250316, 7.014752, 8.369016], [2.66574, 5.029187, 7.344997], [2.737418, 8.033189, 6.431391], [3.958315, 5.995632, 5.200283], [5.543514, 4.039472, 14.537855], [6.774002, 2.002131, 15.771464], [6.839442, 5.000499, 16.6908], [5.253571, 3.014313, 17.714151], [3.668753, 0.999997, 0.048896], [6.836101, 4.016852, 1.023491], [5.251591, 1.999687, 2.032349], [5.251575, 5.02404, 3.056898], [6.767213, 3.01878, 3.967488], [4.315132, 2.012315, 13.303099], [5.83066, 0.004414, 12.387236], [5.831953, 3.025546, 11.361854], [4.251163, 1.008008, 10.355451], [2.667741, 9.036631, 9.376457], [5.835617, 2.004923, 8.369103], [4.250667, 0.018755, 7.345333], [4.319619, 3.022007, 6.433247], [5.542768, 0.986491, 5.200609], [7.126952, 9.056563, 14.529526], [8.319718, 6.993379, 15.776889], [8.423612, -0.012754, 16.684394], [6.83551, 8.031487, 17.719303], [5.253576, 6.008311, 0.04935], [8.420271, 9.028801, 1.024559], [6.836035, 7.008772, 2.032597], [6.835012, 0.01466, 3.056342], [8.349511, 8.029394, 3.968348], [5.887694, 7.021205, 13.301045], [7.408917, 5.009518, 12.387991], [7.410013, 8.040338, 11.352197], [5.831136, 6.016475, 10.353832], [4.250462, 4.024689, 9.377837], [7.419774, 7.014166, 8.368192], [5.833916, 5.028498, 7.344856], [5.905516, 8.031909, 6.430706], [7.127155, 5.995213, 5.200769], [8.719432, 4.034925, 14.536172], [0.439863, 1.992114, 15.769575], [0.514725, 4.999487, 16.693497], [8.422795, 3.016776, 17.711195], [6.837219, 1.000482, 0.044831], [0.497306, 4.018447, 1.023437], [8.41944, 1.998708, 2.030227], [8.419818, 5.024088, 3.055315], [0.427658, 3.01892, 3.967803], [7.4839, 2.011948, 13.30002], [8.999511, 0.009659, 12.375392], [9.001731, 3.029966, 11.358958], [7.41935, 1.00665, 10.352694], [5.832882, 9.036471, 9.372931], [9.004897, 2.00521, 8.368311], [7.419408, 0.01852, 7.343702], [7.489102, 3.022701, 6.432311], [8.711283, 0.986451, 5.201222], [0.829562, 9.145016, 14.508047], [2.087914, 7.015745, 15.816947], [2.092535, -0.001408, 16.703319], [0.500176, 8.031468, 17.721437], [8.421654, 6.008808, 0.044792], [2.083107, 9.029672, 1.029143], [0.496858, 7.008736, 2.031204], [0.496442, 0.014923, 3.056909], [2.011001, 8.028832, 3.968964], [9.011925, 7.017235, 13.242503], [1.07176, 5.01764, 12.388631], [1.081532, 8.040247, 11.357306], [9.000167, 6.017152, 10.347291], [7.419936, 4.024125, 9.376873], [1.082883, 7.0149, 8.368678], [9.00348, 5.028102, 7.343346], [9.075317, 8.032331, 6.431232], [0.789162, 5.997394, 5.200108], [0.448644, 7.322855, 14.827495]]}}, {"cell": "Σ5(310) tilt boundary with one H", "site": "interstitial, with like sites only 2.43 Å apart, 4 neighbours at 1.84–1.94 Å and the next at 3.00", "energy_from_the_grain_eV": -0.69, "k_mesh": [4, 3, 2], "energy_eV": -1122895.403145397, "stress_GPa": [[5.0319, 0.031, -0.0408], [0.031, 2.852, -0.0528], [-0.0408, -0.0528, -0.248]], "total_site_moment_bohr_magnetons": 0.0, "start_made_by": "relaxation in the learned potential PET-OMat", "start_angstrom": {"symbols": ["W", "W", "W", "W", "W", "W", "W", "W", "W", "W", "W", "W", "W", "W", "W", "W", "W", "W", "W", "W", "W", "W", "W", "W", "W", "W", "W", "W", "W", "W", "W", "W", "W", "W", "W", "W", "W", "W", "W", "W", "W", "W", "W", "W", "W", "W", "W", "W", "W", "W", "W", "W", "W", "W", "W", "W", "W", "W", "W", "W", "W", "W", "W", "W", "W", "W", "W", "W", "W", "W", "W", "W", "W", "W", "W", "W", "W", "W", "W", "W", "W", "W", "W", "W", "W", "W", "W", "W", "W", "W", "W", "W", "W", "W", "W", "W", "W", "W", "W", "W", "W", "W", "W", "W", "W", "W", "W", "W", "H"], "cell": [[9.5064, 0.0, 0.0], [0.0, 10.020625, 0.0], [0.0, 0.0, 18.675206]], "positions": [[2.408684, 3.949977, 14.444053], [3.61669, 1.997742, 15.782055], [3.695542, 4.998951, 16.70584], [2.084781, 3.022806, 17.722381], [0.496629, 1.010145, 0.048947], [3.666035, 4.024448, 1.028527], [2.081673, 2.007069, 2.034175], [2.082133, 5.03095, 3.056941], [3.597444, 3.025087, 3.970422], [1.128707, 1.982376, 13.287537], [2.664245, -0.005457, 12.381418], [2.666398, 3.015554, 11.354767], [1.082603, 0.998829, 10.351016], [9.005092, 9.028081, 9.375665], [2.667226, 1.998647, 8.368836], [1.081826, 0.014022, 7.345152], [1.149934, 3.021074, 6.435533], [2.375786, 0.989271, 5.20257], [3.966821, 9.064716, 14.534449], [5.182841, 7.020135, 15.775669], [5.256889, 0.001715, 16.691156], [3.669892, 8.042912, 17.719099], [2.083001, 6.02189, 0.051175], [5.250625, 9.035573, 1.027662], [3.665883, 7.015951, 2.033202], [3.66674, 0.020533, 3.058914], [5.18146, 8.03513, 3.970332], [2.729121, 7.023137, 13.299478], [4.24966, 5.007705, 12.389184], [4.251135, 8.028479, 11.365103], [2.668164, 6.009553, 10.355542], [1.083905, 4.018631, 9.379015], [4.251789, 7.00958, 8.372316], [2.666707, 5.024846, 7.347324], [2.734534, 8.030262, 6.435094], [3.960047, 5.998879, 5.20331], [5.554601, 4.037762, 14.542602], [6.77595, 2.008615, 15.77359], [6.836537, 5.011921, 16.689125], [5.257875, 3.026103, 17.717687], [3.668063, 1.007746, 0.050724], [6.833896, 4.025694, 1.027074], [5.250698, 2.005283, 2.034584], [5.250439, 5.031024, 3.058599], [6.766531, 3.025339, 3.96962], [4.315449, 1.993783, 13.303892], [5.833058, -0.005426, 12.387443], [5.834243, 3.021106, 11.364268], [4.252857, 0.999639, 10.355745], [2.668546, 9.028078, 9.377069], [5.835294, 2.000109, 8.371374], [4.25086, 0.014193, 7.346326], [4.31898, 3.021128, 6.435799], [5.544753, 0.989526, 5.203424], [7.129054, 9.053336, 14.540108], [8.351145, 7.023562, 15.772516], [8.423033, 0.007664, 16.687815], [6.835941, 8.036015, 17.715198], [5.251966, 6.018122, 0.048805], [8.416775, 9.03701, 1.027734], [6.833871, 7.017044, 2.036883], [6.835402, 0.020955, 3.059629], [8.35104, 8.035444, 3.970166], [5.901498, 7.013016, 13.308718], [7.41921, 5.008517, 12.392338], [7.418252, 8.02888, 11.364795], [5.836734, 6.010607, 10.358833], [4.252672, 4.018791, 9.380236], [7.419826, 7.009801, 8.37255], [5.835245, 5.025266, 7.347577], [5.903214, 8.030298, 6.435564], [7.12911, 5.998792, 5.204158], [8.713163, 4.03373, 14.539892], [0.44191, 2.013279, 15.771891], [0.460215, 5.014876, 16.714987], [8.419271, 3.024789, 17.718145], [6.835946, 1.005125, 0.049382], [0.495971, 4.025035, 1.029407], [8.419209, 2.005805, 2.034846], [8.419867, 5.031414, 3.058933], [0.42888, 3.025328, 3.970472], [7.483034, 2.000589, 13.301379], [8.992214, -0.006861, 12.375108], [8.99942, 3.021771, 11.3584], [7.41922, 1.000148, 10.353606], [5.836715, 9.028535, 9.378292], [9.003919, 1.999813, 8.370223], [7.419138, 0.014285, 7.346126], [7.487269, 3.021046, 6.43508], [8.713529, 0.989257, 5.203471], [0.781078, 9.085768, 14.533383], [2.00845, 7.110643, 15.766974], [2.084529, 0.012228, 16.697705], [0.493384, 8.046112, 17.720352], [8.415689, 6.01994, 0.051565], [2.080718, 9.038406, 1.028119], [0.496734, 7.016494, 2.033523], [0.497856, 0.021014, 3.058471], [2.013298, 8.035184, 3.969983], [9.072257, 7.017266, 13.304271], [1.081361, 5.002609, 12.382449], [1.081965, 8.02913, 11.363104], [9.00373, 6.011993, 10.356117], [7.420401, 4.019854, 9.378293], [1.082514, 7.009465, 8.371841], [9.003855, 5.025124, 7.346773], [9.07197, 8.030264, 6.435076], [0.791576, 5.998928, 5.203198], [2.116256, 5.273268, 15.691883]]}, "relaxed_by_dft_angstrom": {"symbols": ["W", "W", "W", "W", "W", "W", "W", "W", "W", "W", "W", "W", "W", "W", "W", "W", "W", "W", "W", "W", "W", "W", "W", "W", "W", "W", "W", "W", "W", "W", "W", "W", "W", "W", "W", "W", "W", "W", "W", "W", "W", "W", "W", "W", "W", "W", "W", "W", "W", "W", "W", "W", "W", "W", "W", "W", "W", "W", "W", "W", "W", "W", "W", "W", "W", "W", "W", "W", "W", "W", "W", "W", "W", "W", "W", "W", "W", "W", "W", "W", "W", "W", "W", "W", "W", "W", "W", "W", "W", "W", "W", "W", "W", "W", "W", "W", "W", "W", "W", "W", "W", "W", "W", "W", "W", "W", "W", "W", "H"], "cell": [[9.5064, 0.0, 0.0], [0.0, 10.020625, 0.0], [0.0, 0.0, 18.675206]], "positions": [[2.425503, 3.964813, 14.444367], [3.608628, 1.996546, 15.781088], [3.69155, 5.001504, 16.704578], [2.075364, 3.018538, 17.720479], [0.489398, 1.007881, 0.051005], [3.658436, 4.024064, 1.027675], [2.075383, 2.005657, 2.033747], [2.076876, 5.029793, 3.055127], [3.591084, 3.023408, 3.972483], [1.138853, 1.984534, 13.290118], [2.672087, -0.003032, 12.379141], [2.673356, 3.017216, 11.357165], [1.090068, 1.002122, 10.350579], [9.011707, 9.030583, 9.373317], [2.674535, 2.000844, 8.368723], [1.087838, 0.015552, 7.344857], [1.156768, 3.021265, 6.434315], [2.374277, 0.987154, 5.202002], [3.969316, 9.069183, 14.532212], [5.179509, 7.022517, 15.774485], [5.250815, 0.000703, 16.692729], [3.661764, 8.039341, 17.716666], [2.076985, 6.021712, 0.05022], [5.243707, 9.034661, 1.028487], [3.65979, 7.01515, 2.033845], [3.661781, 0.019056, 3.059073], [5.17542, 8.033168, 3.972153], [2.740907, 7.029846, 13.297349], [4.255017, 5.009009, 12.389312], [4.261091, 8.031129, 11.363278], [2.675696, 6.01213, 10.356317], [1.091261, 4.020922, 9.378595], [4.259779, 7.011642, 8.371277], [2.672469, 5.026494, 7.347808], [2.741683, 8.030362, 6.433906], [3.958809, 5.995605, 5.202571], [5.558445, 4.041142, 14.539798], [6.76778, 2.005842, 15.772494], [6.833784, 5.010276, 16.687557], [5.247387, 3.024262, 17.716783], [3.661537, 1.005442, 0.051334], [6.826712, 4.023762, 1.028382], [5.24411, 2.004257, 2.034534], [5.245345, 5.029371, 3.05877], [6.760627, 3.022988, 3.970653], [4.323462, 1.993384, 13.303808], [5.841881, -0.002459, 12.386605], [5.842078, 3.022188, 11.365424], [4.260152, 1.002829, 10.355457], [2.675708, 9.0302, 9.375715], [5.842536, 2.001881, 8.371345], [4.257395, 0.015685, 7.345604], [4.326053, 3.021442, 6.435049], [5.542627, 0.988442, 5.202203], [7.13171, 9.055999, 14.538701], [8.347105, 7.021871, 15.770037], [8.417328, 0.004657, 16.690814], [6.828553, 8.034977, 17.714663], [5.245181, 6.016985, 0.050846], [8.409839, 9.035341, 1.029133], [6.826966, 7.016133, 2.036461], [6.829583, 0.019259, 3.059061], [8.344252, 8.033365, 3.972573], [5.908859, 7.015725, 13.30754], [7.425695, 5.009729, 12.391661], [7.427395, 8.031623, 11.363245], [5.844388, 6.012787, 10.358451], [4.259967, 4.021361, 9.379161], [7.427726, 7.010891, 8.37193], [5.841117, 5.026459, 7.347936], [5.910335, 8.029447, 6.433758], [7.128119, 5.994251, 5.20317], [8.719093, 4.038023, 14.530123], [0.428148, 2.013998, 15.7763], [0.456385, 5.010613, 16.719129], [8.408862, 3.018929, 17.719767], [6.828901, 1.003386, 0.048506], [0.488852, 4.023498, 1.029638], [8.412665, 2.00398, 2.036367], [8.41418, 5.029877, 3.058994], [0.422926, 3.023961, 3.972361], [7.490729, 2.002305, 13.303028], [9.00157, -0.004543, 12.373171], [9.007938, 3.023727, 11.36042], [7.427046, 1.002945, 10.353563], [5.843745, 9.0311, 9.377191], [9.010914, 2.001578, 8.369434], [7.425295, 0.015366, 7.345984], [7.494537, 3.021022, 6.433721], [8.712341, 0.987302, 5.203587], [0.784461, 9.088992, 14.531736], [2.001473, 7.108048, 15.767834], [2.077974, 0.009105, 16.70035], [0.486574, 8.04263, 17.721381], [8.408181, 6.018581, 0.053857], [2.074588, 9.035713, 1.030182], [0.490203, 7.015076, 2.034646], [0.492463, 0.018978, 3.059058], [2.006902, 8.033357, 3.973094], [9.082103, 7.020991, 13.304822], [1.087237, 5.00547, 12.381941], [1.090636, 8.032087, 11.362199], [9.011943, 6.014539, 10.355813], [7.427804, 4.021562, 9.378363], [1.0902, 7.011188, 8.371], [9.009521, 5.026662, 7.346465], [9.079198, 8.029853, 6.433243], [0.790692, 5.995637, 5.202678], [2.044244, 5.24719, 15.707498]]}}, {"cell": "clean Σ5(210) tilt boundary", "k_mesh": [4, 5, 2], "energy_eV": -873348.3189772194, "stress_GPa": [[3.3706, -0.0, -0.0], [-0.0, 5.5311, -0.2072], [-0.0, -0.2072, -0.4242]], "total_site_moment_bohr_magnetons": 0.0, "start_made_by": "relaxation in the learned potential PET-OMat", "start_angstrom": {"symbols": ["W", "W", "W", "W", "W", "W", "W", "W", "W", "W", "W", "W", "W", "W", "W", "W", "W", "W", "W", "W", "W", "W", "W", "W", "W", "W", "W", "W", "W", "W", "W", "W", "W", "W", "W", "W", "W", "W", "W", "W", "W", "W", "W", "W", "W", "W", "W", "W", "W", "W", "W", "W", "W", "W", "W", "W", "W", "W", "W", "W", "W", "W", "W", "W", "W", "W", "W", "W", "W", "W", "W", "W", "W", "W", "W", "W", "W", "W", "W", "W", "W", "W", "W", "W"], "cell": [[9.5064, 0.0, 0.0], [0.0, 7.085652, -0.0], [0.0, 3.306638, 20.520443]], "positions": [[3.970209, 3.600212, 15.519647], [0.779628, 8.123897, 16.835357], [2.358479, 5.814654, 17.08991], [0.761426, 3.705088, 18.057112], [2.355851, 8.637612, 18.879548], [0.770476, 6.485884, 19.421484], [2.352271, 4.395196, 20.117152], [0.767871, 5.997324, 0.43363], [2.354876, 3.906635, 1.129298], [0.771451, 1.754907, 1.671234], [2.345826, 6.687431, 2.49367], [0.774079, 4.577866, 3.460872], [2.364028, 2.268622, 3.715425], [8.723409, 6.792307, 5.031135], [2.373225, 8.440734, 14.781387], [0.788469, 6.260238, 14.281491], [2.377151, 4.167662, 13.43645], [0.790632, 9.103131, 12.713477], [2.374877, 6.957608, 12.073892], [0.790309, 4.85036, 11.343354], [2.374733, 2.725587, 10.60598], [0.790333, 7.666932, 9.944802], [2.374709, 5.542159, 9.207428], [0.790477, 3.434911, 8.47689], [2.375032, 1.289388, 7.837305], [0.792751, 6.224857, 7.114332], [2.372869, 4.132281, 6.269291], [0.788825, 1.951785, 5.769395], [7.139009, 3.600212, 15.519647], [3.948428, 8.123897, 16.835357], [5.527279, 5.814654, 17.08991], [3.930226, 3.705088, 18.057112], [5.524651, 8.637612, 18.879548], [3.939276, 6.485884, 19.421484], [5.521071, 4.395196, 20.117152], [3.936671, 5.997324, 0.43363], [5.523676, 3.906635, 1.129298], [3.940251, 1.754907, 1.671234], [5.514626, 6.687431, 2.49367], [3.942879, 4.577866, 3.460872], [5.532828, 2.268622, 3.715425], [2.385809, 6.792307, 5.031135], [5.542025, 8.440734, 14.781387], [3.957269, 6.260238, 14.281491], [5.545951, 4.167662, 13.43645], [3.959432, 9.103131, 12.713477], [5.543677, 6.957608, 12.073892], [3.959109, 4.85036, 11.343354], [5.543533, 2.725587, 10.60598], [3.959133, 7.666932, 9.944802], [5.543509, 5.542159, 9.207428], [3.959277, 3.434911, 8.47689], [5.543832, 1.289388, 7.837305], [3.961551, 6.224857, 7.114332], [5.541669, 4.132281, 6.269291], [3.957625, 1.951785, 5.769395], [0.801409, 3.600212, 15.519647], [7.117228, 8.123897, 16.835357], [8.696079, 5.814654, 17.08991], [7.099026, 3.705088, 18.057112], [8.693451, 8.637612, 18.879548], [7.108076, 6.485884, 19.421484], [8.689871, 4.395196, 20.117152], [7.105471, 5.997324, 0.43363], [8.692476, 3.906635, 1.129298], [7.109051, 1.754907, 1.671234], [8.683426, 6.687431, 2.49367], [7.111679, 4.577866, 3.460872], [8.701628, 2.268622, 3.715425], [5.554609, 6.792307, 5.031135], [8.710825, 8.440734, 14.781387], [7.126069, 6.260238, 14.281491], [8.714751, 4.167662, 13.43645], [7.128232, 9.103131, 12.713477], [8.712477, 6.957608, 12.073892], [7.127909, 4.85036, 11.343354], [8.712333, 2.725587, 10.60598], [7.127933, 7.666932, 9.944802], [8.712309, 5.542159, 9.207428], [7.128077, 3.434911, 8.47689], [8.712632, 1.289388, 7.837305], [7.130351, 6.224857, 7.114332], [8.710469, 4.132281, 6.269291], [7.126425, 1.951785, 5.769395]]}, "relaxed_by_dft_angstrom": {"symbols": ["W", "W", "W", "W", "W", "W", "W", "W", "W", "W", "W", "W", "W", "W", "W", "W", "W", "W", "W", "W", "W", "W", "W", "W", "W", "W", "W", "W", "W", "W", "W", "W", "W", "W", "W", "W", "W", "W", "W", "W", "W", "W", "W", "W", "W", "W", "W", "W", "W", "W", "W", "W", "W", "W", "W", "W", "W", "W", "W", "W", "W", "W", "W", "W", "W", "W", "W", "W", "W", "W", "W", "W", "W", "W", "W", "W", "W", "W", "W", "W", "W", "W", "W", "W"], "cell": [[9.5064, 0.0, 0.0], [0.0, 7.085652, 0.0], [0.0, 3.306638, 20.520443]], "positions": [[3.996915, 3.588903, 15.539296], [0.775267, 8.171619, 16.817255], [2.34788, 5.810677, 17.122332], [0.736823, 3.701571, 18.064305], [2.341086, 8.6205, 18.886133], [0.757346, 6.487982, 19.422564], [2.335511, 4.38627, 20.125752], [0.751111, 6.006249, 0.42503], [2.341746, 3.904537, 1.128218], [0.756686, 1.772019, 1.664649], [2.321223, 6.690948, 2.486477], [0.76348, 4.581842, 3.42845], [2.359667, 2.2209, 3.733527], [8.750115, 6.803617, 5.011486], [2.380183, 8.383916, 14.762069], [0.794782, 6.221426, 14.262288], [2.389247, 4.145923, 13.441897], [0.799712, 9.100869, 12.711982], [2.382005, 6.95183, 12.055969], [0.797826, 4.84338, 11.342468], [2.383155, 2.723658, 10.603787], [0.798755, 7.668861, 9.946995], [2.382226, 5.549139, 9.208314], [0.797605, 3.440689, 8.494813], [2.384112, 1.29165, 7.8388], [0.804847, 6.246596, 7.108885], [2.379182, 4.171093, 6.288494], [0.795783, 2.008603, 5.788713], [7.165715, 3.588903, 15.539296], [3.944067, 8.171619, 16.817255], [5.51668, 5.810677, 17.122332], [3.905623, 3.701571, 18.064305], [5.509886, 8.6205, 18.886133], [3.926146, 6.487982, 19.422564], [5.504311, 4.38627, 20.125752], [3.919911, 6.006249, 0.42503], [5.510546, 3.904537, 1.128218], [3.925486, 1.772019, 1.664649], [5.490023, 6.690948, 2.486477], [3.93228, 4.581842, 3.42845], [5.528467, 2.2209, 3.733527], [2.412515, 6.803617, 5.011486], [5.548983, 8.383916, 14.762069], [3.963582, 6.221426, 14.262288], [5.558047, 4.145923, 13.441897], [3.968512, 9.100869, 12.711982], [5.550805, 6.95183, 12.055969], [3.966626, 4.84338, 11.342468], [5.551955, 2.723658, 10.603787], [3.967555, 7.668861, 9.946995], [5.551026, 5.549139, 9.208314], [3.966405, 3.440689, 8.494813], [5.552912, 1.29165, 7.8388], [3.973647, 6.246596, 7.108885], [5.547982, 4.171093, 6.288494], [3.964583, 2.008603, 5.788713], [0.828115, 3.588903, 15.539296], [7.112867, 8.171619, 16.817255], [8.68548, 5.810677, 17.122332], [7.074423, 3.701571, 18.064305], [8.678686, 8.6205, 18.886133], [7.094946, 6.487982, 19.422564], [8.673111, 4.38627, 20.125752], [7.088711, 6.006249, 0.42503], [8.679346, 3.904537, 1.128218], [7.094286, 1.772019, 1.664649], [8.658823, 6.690948, 2.486477], [7.10108, 4.581842, 3.42845], [8.697267, 2.2209, 3.733527], [5.581315, 6.803617, 5.011486], [8.717783, 8.383916, 14.762069], [7.132382, 6.221426, 14.262288], [8.726847, 4.145923, 13.441897], [7.137312, 9.100869, 12.711982], [8.719605, 6.95183, 12.055969], [7.135426, 4.84338, 11.342468], [8.720755, 2.723658, 10.603787], [7.136355, 7.668861, 9.946995], [8.719826, 5.549139, 9.208314], [7.135205, 3.440689, 8.494813], [8.721712, 1.29165, 7.8388], [7.142447, 6.246596, 7.108885], [8.716782, 4.171093, 6.288494], [7.133383, 2.008603, 5.788713]]}}, {"cell": "Σ5(210) tilt boundary with one H", "site": "interstitial, 4 neighbours at 1.95–2.10 Å and the next at 2.69", "energy_from_the_grain_eV": -1.198, "k_mesh": [4, 5, 2], "energy_eV": -873364.5383788672, "stress_GPa": [[3.1782, -0.0021, -0.1773], [-0.0021, 4.4691, 0.6428], [-0.1773, 0.6428, -1.4684]], "total_site_moment_bohr_magnetons": 0.0, "start_made_by": "relaxation in the learned potential PET-OMat", "start_angstrom": {"symbols": ["W", "W", "W", "W", "W", "W", "W", "W", "W", "W", "W", "W", "W", "W", "W", "W", "W", "W", "W", "W", "W", "W", "W", "W", "W", "W", "W", "W", "W", "W", "W", "W", "W", "W", "W", "W", "W", "W", "W", "W", "W", "W", "W", "W", "W", "W", "W", "W", "W", "W", "W", "W", "W", "W", "W", "W", "W", "W", "W", "W", "W", "W", "W", "W", "W", "W", "W", "W", "W", "W", "W", "W", "W", "W", "W", "W", "W", "W", "W", "W", "W", "W", "W", "W", "H"], "cell": [[9.5064, 0.0, 0.0], [0.0, 7.085652, 0.0], [0.0, 3.306638, 20.520443]], "positions": [[4.011081, 3.574094, 15.569496], [0.779204, 8.107429, 16.833768], [2.406382, 5.645497, 16.498072], [0.75889, 3.647953, 18.136537], [2.348646, 8.567629, 18.917079], [0.770408, 6.436261, 19.474521], [2.353321, 4.332272, 20.18261], [0.766764, 5.958966, 0.464061], [2.356209, 3.865022, 1.159994], [0.768775, 1.735566, 1.706308], [2.34731, 6.661568, 2.513021], [0.77295, 4.560966, 3.45912], [2.366834, 2.207386, 3.760682], [8.73463, 6.812138, 5.033725], [2.376158, 8.437279, 14.78313], [0.789908, 6.285871, 14.221884], [2.384494, 4.204824, 13.483075], [0.792683, 9.1579, 12.732292], [2.37759, 7.01192, 12.055358], [0.791113, 4.892371, 11.367748], [2.375368, 2.776217, 10.623452], [0.792022, 7.719381, 9.956867], [2.374264, 5.591138, 9.227222], [0.790726, 3.482402, 8.511861], [2.376745, 1.32963, 7.858528], [0.795705, 6.281241, 7.132098], [2.374309, 4.199327, 6.302339], [0.790561, 2.033746, 5.813823], [7.116003, 3.574094, 15.569496], [3.930795, 8.094937, 16.843625], [5.52615, 5.745338, 17.223856], [3.908925, 3.647545, 18.114097], [5.521975, 8.572789, 18.900682], [3.934062, 6.427624, 19.439194], [5.519964, 4.337088, 20.156676], [3.939292, 5.956068, 0.447711], [5.523608, 3.863876, 1.149607], [3.942519, 1.735604, 1.69528], [5.51209, 6.658568, 2.511184], [3.943619, 4.562031, 3.457436], [5.532404, 2.209405, 3.760157], [2.392455, 6.812138, 5.033725], [5.543761, 8.420768, 14.790577], [3.967074, 6.280909, 14.235142], [5.548905, 4.200599, 13.458652], [3.961757, 9.154125, 12.725917], [5.543926, 7.010236, 12.051032], [3.957128, 4.891627, 11.357362], [5.545222, 2.77585, 10.620862], [3.961113, 7.717926, 9.956966], [5.544313, 5.589588, 9.225071], [3.958777, 3.481719, 8.51052], [5.545883, 1.329342, 7.858409], [3.964243, 6.281055, 7.130656], [5.543108, 4.199653, 6.302802], [3.959711, 2.032861, 5.814412], [0.810342, 3.538304, 15.571483], [7.134013, 8.094937, 16.843625], [8.645918, 5.645497, 16.498072], [7.115255, 3.647545, 18.114097], [8.695305, 8.567629, 18.917079], [7.113155, 6.427624, 19.439194], [8.686608, 4.332272, 20.18261], [7.100637, 5.956068, 0.447711], [8.691008, 3.865022, 1.159994], [7.101432, 1.735604, 1.69528], [8.67687, 6.661568, 2.513021], [7.108681, 4.562031, 3.457436], [8.697974, 2.207386, 3.760682], [5.563542, 6.813456, 5.031752], [8.711364, 8.437279, 14.78313], [7.119142, 6.280909, 14.235142], [8.713316, 4.204824, 13.483075], [7.130009, 9.154125, 12.725917], [8.710262, 7.01192, 12.055358], [7.131499, 4.891627, 11.357362], [8.715077, 2.776217, 10.623452], [7.129331, 7.717926, 9.956966], [8.714363, 5.591138, 9.227222], [7.129075, 3.481719, 8.51052], [8.715022, 1.32963, 7.858528], [7.133567, 6.281055, 7.130656], [8.711908, 4.199327, 6.302339], [7.127811, 2.032861, 5.814412], [0.783575, 5.609942, 17.716253]]}, "relaxed_by_dft_angstrom": {"symbols": ["W", "W", "W", "W", "W", "W", "W", "W", "W", "W", "W", "W", "W", "W", "W", "W", "W", "W", "W", "W", "W", "W", "W", "W", "W", "W", "W", "W", "W", "W", "W", "W", "W", "W", "W", "W", "W", "W", "W", "W", "W", "W", "W", "W", "W", "W", "W", "W", "W", "W", "W", "W", "W", "W", "W", "W", "W", "W", "W", "W", "W", "W", "W", "W", "W", "W", "W", "W", "W", "W", "W", "W", "W", "W", "W", "W", "W", "W", "W", "W", "W", "W", "W", "W", "H"], "cell": [[9.5064, 0.0, 0.0], [0.0, 7.085652, 0.0], [0.0, 3.306638, 20.520443]], "positions": [[3.999269, 3.575513, 15.550016], [0.779321, 8.109082, 16.845757], [2.425389, 5.623631, 16.430946], [0.743861, 3.618804, 18.123885], [2.341159, 8.532845, 18.920226], [0.757821, 6.409569, 19.497974], [2.343801, 4.320183, 20.169086], [0.749324, 5.940703, 0.466238], [2.342078, 3.839147, 1.165176], [0.754022, 1.703265, 1.710308], [2.305957, 6.639802, 2.511403], [0.76121, 4.540562, 3.455808], [2.357475, 2.19694, 3.766369], [8.748925, 6.822092, 5.028887], [2.381701, 8.480482, 14.784525], [0.794435, 6.325608, 14.236238], [2.384205, 4.221529, 13.458842], [0.797904, 9.167681, 12.727479], [2.383357, 7.028713, 12.057447], [0.79933, 4.914316, 11.358379], [2.38298, 2.791588, 10.618078], [0.800801, 7.73463, 9.952745], [2.382968, 5.607959, 9.221395], [0.800041, 3.498976, 8.508821], [2.387305, 1.344558, 7.858503], [0.812559, 6.293886, 7.120988], [2.38254, 4.212339, 6.300867], [0.79922, 2.04732, 5.815077], [7.133008, 3.574749, 15.544531], [3.939571, 8.084638, 16.863505], [5.522297, 5.701539, 17.252793], [3.904658, 3.606091, 18.120647], [5.510841, 8.544232, 18.919112], [3.927813, 6.4011, 19.453994], [5.503953, 4.311839, 20.170857], [3.922534, 5.933701, 0.462102], [5.508434, 3.841306, 1.164929], [3.923641, 1.705885, 1.707075], [5.479387, 6.632553, 2.527445], [3.927679, 4.5382, 3.464188], [5.52672, 2.199904, 3.763601], [2.448712, 6.820651, 5.025689], [5.548114, 8.465732, 14.800435], [3.96578, 6.325365, 14.245076], [5.552573, 4.232361, 13.466342], [3.967637, 9.169455, 12.72339], [5.551057, 7.026041, 12.060212], [3.966274, 4.914191, 11.354879], [5.552586, 2.794907, 10.6234], [3.969961, 7.734313, 9.956354], [5.552616, 5.606332, 9.217188], [3.96844, 3.499866, 8.506523], [5.556503, 1.347209, 7.859905], [3.981488, 6.296216, 7.133011], [5.551096, 4.212319, 6.295491], [3.969152, 2.04979, 5.815049], [0.808367, 3.53347, 15.546186], [7.121712, 8.077137, 16.86336], [8.65108, 5.628293, 16.436057], [7.086115, 3.601888, 18.11901], [8.682838, 8.532652, 18.917248], [7.096873, 6.397918, 19.451044], [8.663959, 4.319719, 20.16927], [7.083626, 5.933147, 0.461123], [8.673835, 3.839913, 1.163781], [7.090171, 1.705273, 1.706169], [8.657108, 6.639983, 2.513315], [7.101306, 4.538337, 3.462055], [8.696151, 2.198471, 3.765942], [5.600971, 6.824301, 5.031999], [8.71434, 8.480217, 14.785043], [7.13002, 6.324475, 14.24512], [8.720568, 4.222578, 13.458316], [7.134896, 9.168908, 12.722295], [8.719769, 7.029057, 12.056904], [7.137727, 4.914222, 11.35525], [8.722688, 2.792023, 10.618029], [7.13768, 7.734166, 9.956303], [8.722751, 5.608387, 9.220957], [7.137991, 3.499803, 8.506626], [8.725601, 1.344897, 7.85902], [7.149837, 6.296313, 7.134676], [8.719644, 4.2127, 6.30163], [7.136186, 2.050593, 5.815056], [0.7726, 5.573753, 17.731178]]}}, {"cell": "Σ5(210) tilt boundary with one H", "site": "interstitial, 4 neighbours at 1.93–2.10 Å and the next at 2.81", "energy_from_the_grain_eV": -1.163, "k_mesh": [4, 5, 2], "energy_eV": -873364.51068189, "stress_GPa": [[3.3369, -0.0149, -0.1427], [-0.0149, 5.0554, -0.1283], [-0.1427, -0.1283, -1.0763]], "total_site_moment_bohr_magnetons": 0.0, "start_made_by": "relaxation in the learned potential PET-OMat", "start_angstrom": {"symbols": ["W", "W", "W", "W", "W", "W", "W", "W", "W", "W", "W", "W", "W", "W", "W", "W", "W", "W", "W", "W", "W", "W", "W", "W", "W", "W", "W", "W", "W", "W", "W", "W", "W", "W", "W", "W", "W", "W", "W", "W", "W", "W", "W", "W", "W", "W", "W", "W", "W", "W", "W", "W", "W", "W", "W", "W", "W", "W", "W", "W", "W", "W", "W", "W", "W", "W", "W", "W", "W", "W", "W", "W", "W", "W", "W", "W", "W", "W", "W", "W", "W", "W", "W", "W", "H"], "cell": [[9.5064, 0.0, 0.0], [0.0, 7.085652, 0.0], [0.0, 3.306638, 20.520443]], "positions": [[3.970871, 3.59358, 15.545847], [0.779204, 8.181788, 16.829998], [2.387072, 5.797518, 17.163412], [0.75889, 3.675403, 18.097798], [2.35429, 8.615375, 18.898089], [0.770408, 6.479877, 19.437043], [2.352261, 4.37814, 20.143182], [0.766764, 5.999243, 0.43752], [2.355272, 3.899411, 1.138367], [0.768775, 1.767383, 1.676434], [2.343241, 6.688745, 2.494586], [0.77295, 4.581042, 3.438568], [2.363665, 2.223002, 3.742515], [8.732379, 6.808384, 5.018395], [2.374457, 8.38576, 14.762678], [0.789908, 6.246669, 14.20226], [2.381596, 4.153412, 13.444335], [0.792683, 9.113745, 12.710442], [2.378403, 6.962264, 12.047556], [0.791113, 4.850557, 11.340255], [2.377121, 2.732313, 10.607162], [0.792022, 7.678112, 9.946678], [2.376274, 5.556264, 9.211376], [0.790726, 3.448245, 8.497438], [2.377432, 1.299268, 7.843219], [0.795705, 6.254336, 7.115523], [2.374286, 4.178933, 6.292591], [0.790561, 2.014145, 5.795491], [7.156213, 3.59358, 15.545847], [3.944104, 8.167299, 16.823713], [5.52615, 5.808098, 17.134598], [3.933361, 3.697736, 18.076135], [5.521975, 8.613997, 18.894748], [3.940215, 6.483339, 19.437841], [5.519964, 4.380734, 20.140697], [3.936345, 6.000283, 0.436473], [5.523608, 3.900996, 1.14188], [3.937713, 1.768024, 1.676801], [5.51209, 6.689678, 2.494632], [3.941585, 4.581516, 3.438171], [5.532404, 2.22217, 3.742759], [2.394704, 6.808384, 5.018395], [5.543761, 8.387827, 14.769614], [3.962492, 6.223282, 14.262827], [5.548905, 4.153005, 13.452063], [3.962729, 9.106997, 12.716716], [5.543926, 6.960087, 12.05708], [3.961645, 4.850385, 11.345883], [5.545222, 2.731476, 10.608163], [3.962821, 7.677481, 9.947802], [5.544313, 5.555785, 9.212769], [3.959866, 3.448564, 8.498373], [5.545883, 1.298749, 7.843795], [3.964633, 6.254058, 7.115209], [5.543108, 4.178503, 6.293131], [3.959272, 2.014241, 5.79568], [0.810342, 3.554314, 15.53539], [7.120703, 8.167299, 16.823713], [8.665227, 5.797518, 17.163412], [7.090819, 3.697736, 18.076135], [8.689659, 8.615375, 18.898089], [7.107, 6.483339, 19.437841], [8.687666, 4.37814, 20.143182], [7.103582, 6.000283, 0.436473], [8.691943, 3.899411, 1.138367], [7.106236, 1.768024, 1.676801], [8.680938, 6.688745, 2.494586], [7.110714, 4.581516, 3.438171], [8.701143, 2.223002, 3.742515], [5.563542, 6.808131, 5.018521], [8.713065, 8.38576, 14.762678], [7.123723, 6.223282, 14.262827], [8.716213, 4.153412, 13.444335], [7.129037, 9.106997, 12.716716], [8.709449, 6.962264, 12.047556], [7.126981, 4.850385, 11.345883], [8.713322, 2.732313, 10.607162], [7.127623, 7.677481, 9.947802], [8.712351, 5.556264, 9.211376], [7.127985, 3.448564, 8.498373], [8.714333, 1.299268, 7.843219], [7.133176, 6.254058, 7.115209], [8.711929, 4.178933, 6.292591], [7.12825, 2.014241, 5.79568], [0.783575, 5.464765, 15.95536]]}, "relaxed_by_dft_angstrom": {"symbols": ["W", "W", "W", "W", "W", "W", "W", "W", "W", "W", "W", "W", "W", "W", "W", "W", "W", "W", "W", "W", "W", "W", "W", "W", "W", "W", "W", "W", "W", "W", "W", "W", "W", "W", "W", "W", "W", "W", "W", "W", "W", "W", "W", "W", "W", "W", "W", "W", "W", "W", "W", "W", "W", "W", "W", "W", "W", "W", "W", "W", "W", "W", "W", "W", "W", "W", "W", "W", "W", "W", "W", "W", "W", "W", "W", "W", "W", "W", "W", "W", "W", "W", "W", "W", "H"], "cell": [[9.5064, 0.0, 0.0], [0.0, 7.085652, 0.0], [0.0, 3.306638, 20.520443]], "positions": [[4.12368, 3.608468, 15.563172], [0.743222, 8.166115, 16.833725], [2.314126, 5.796894, 17.178049], [0.609638, 3.648017, 18.098824], [2.258386, 8.603751, 18.897898], [0.673069, 6.471057, 19.444769], [2.234597, 4.368805, 20.143495], [0.649085, 5.986894, 0.441242], [2.256564, 3.88821, 1.137598], [0.670299, 1.753496, 1.68246], [2.179549, 6.678397, 2.497845], [0.708564, 4.559499, 3.446716], [2.332656, 2.22241, 3.745046], [8.896328, 6.801927, 4.998911], [2.417549, 8.417586, 14.765791], [0.8392, 6.265443, 14.2034], [2.458618, 4.160823, 13.430575], [0.855153, 9.122811, 12.706832], [2.436767, 6.969842, 12.051317], [0.851431, 4.859755, 11.33331], [2.440392, 2.74055, 10.602507], [0.856134, 7.687132, 9.945427], [2.436714, 5.565608, 9.208415], [0.85093, 3.45901, 8.493089], [2.44387, 1.30727, 7.841326], [0.880517, 6.265076, 7.114545], [2.419111, 4.191471, 6.286317], [0.837786, 2.015958, 5.79882], [7.295534, 3.602428, 15.555132], [3.919027, 8.15142, 16.824101], [5.457828, 5.796496, 17.145968], [3.777325, 3.678826, 18.08551], [5.42683, 8.604629, 18.892422], [3.84512, 6.47579, 19.44692], [5.404526, 4.36887, 20.141664], [3.81826, 5.988288, 0.441679], [5.426328, 3.889665, 1.140909], [3.839905, 1.754757, 1.684194], [5.347212, 6.678314, 2.49838], [3.877187, 4.558466, 3.447102], [5.501902, 2.219098, 3.745146], [2.562491, 6.802797, 4.997077], [5.586961, 8.403992, 14.765261], [4.000855, 6.225589, 14.266958], [5.623843, 4.160234, 13.440971], [4.024687, 9.116079, 12.716294], [5.60251, 6.967395, 12.055891], [4.021459, 4.859287, 11.340098], [5.608137, 2.740652, 10.602817], [4.026, 7.686959, 9.947742], [5.604381, 5.565125, 9.209727], [4.019826, 3.459142, 8.494093], [5.611914, 1.30663, 7.842101], [4.048958, 6.265474, 7.115524], [5.587737, 4.190381, 6.28766], [4.006538, 2.016936, 5.799073], [0.934976, 3.580529, 15.526018], [7.089889, 8.143513, 16.821996], [8.594614, 5.783736, 17.176497], [6.93793, 3.681257, 18.078523], [8.594226, 8.605891, 18.895122], [7.009917, 6.474235, 19.444583], [8.570859, 4.367669, 20.144452], [6.986031, 5.988684, 0.440472], [8.594195, 3.889287, 1.138691], [7.007772, 1.754265, 1.683289], [8.51625, 6.678213, 2.500272], [7.046522, 4.558501, 3.44503], [8.67172, 2.220325, 3.745064], [5.730259, 6.803165, 4.997324], [8.7554, 8.411152, 14.760489], [7.169241, 6.225287, 14.262005], [8.789301, 4.162119, 13.426762], [7.19141, 9.115016, 12.714156], [8.767775, 6.969971, 12.048871], [7.186174, 4.858895, 11.339881], [8.776191, 2.740933, 10.601796], [7.191588, 7.686667, 9.947028], [8.772424, 5.565559, 9.20735], [7.187823, 3.458982, 8.494484], [8.78021, 1.307461, 7.841299], [7.217613, 6.264832, 7.115808], [8.757091, 4.19085, 6.286448], [7.175432, 2.016449, 5.799448], [0.777811, 5.470573, 15.965523]]}}, {"cell": "Σ5(210) tilt boundary with one H", "site": "interstitial, 5 neighbours at 1.95–2.19 Å and the next at 3.26", "energy_from_the_grain_eV": -1.096, "k_mesh": [4, 5, 2], "energy_eV": -873364.4458578259, "stress_GPa": [[3.1001, -0.0118, -0.1131], [-0.0118, 5.2315, -0.208], [-0.1131, -0.208, -0.8859]], "total_site_moment_bohr_magnetons": 0.0, "start_made_by": "relaxation in the learned potential PET-OMat", "start_angstrom": {"symbols": ["W", "W", "W", "W", "W", "W", "W", "W", "W", "W", "W", "W", "W", "W", "W", "W", "W", "W", "W", "W", "W", "W", "W", "W", "W", "W", "W", "W", "W", "W", "W", "W", "W", "W", "W", "W", "W", "W", "W", "W", "W", "W", "W", "W", "W", "W", "W", "W", "W", "W", "W", "W", "W", "W", "W", "W", "W", "W", "W", "W", "W", "W", "W", "W", "W", "W", "W", "W", "W", "W", "W", "W", "W", "W", "W", "W", "W", "W", "W", "W", "W", "W", "W", "W", "H"], "cell": [[9.5064, 0.0, 0.0], [0.0, 7.085652, 0.0], [0.0, 3.306638, 20.520443]], "positions": [[4.029033, 3.58387, 15.528525], [0.777742, 8.163253, 16.824636], [2.357671, 5.851025, 17.128804], [0.736846, 3.686383, 18.095288], [2.353496, 8.616202, 18.893771], [0.76987, 6.482219, 19.430776], [2.351485, 4.384626, 20.133899], [0.766913, 6.001487, 0.433252], [2.355129, 3.90199, 1.134313], [0.769556, 1.769353, 1.67394], [2.343611, 6.690421, 2.49115], [0.773531, 4.582414, 3.434891], [2.363925, 2.223956, 3.742042], [8.732765, 6.806095, 5.018049], [2.375282, 8.390644, 14.771462], [0.794077, 6.220211, 14.267086], [2.380426, 4.150286, 13.455708], [0.793204, 9.103313, 12.720055], [2.375447, 6.95625, 12.062288], [0.792787, 4.845954, 11.347919], [2.376743, 2.726892, 10.61245], [0.792827, 7.671773, 9.952965], [2.375834, 5.551878, 9.21445], [0.791403, 3.443447, 8.500806], [2.377404, 1.294895, 7.845743], [0.796261, 6.25032, 7.116708], [2.374629, 4.17547, 6.295095], [0.791153, 2.010862, 5.796053], [7.148263, 3.589441, 15.543215], [3.950109, 8.163253, 16.824636], [5.527962, 5.807371, 17.119727], [3.950377, 3.686383, 18.095288], [5.524337, 8.61638, 18.893907], [3.940389, 6.482219, 19.430776], [5.522934, 4.382173, 20.138718], [3.936057, 6.001487, 0.433252], [5.523678, 3.900081, 1.134755], [3.937437, 1.769353, 1.67394], [5.511879, 6.69014, 2.492192], [3.941812, 4.582414, 3.434891], [5.532019, 2.223519, 3.741503], [2.395063, 6.805999, 5.017867], [5.546563, 8.380566, 14.765502], [3.955182, 6.220211, 14.267086], [5.553834, 4.148943, 13.437171], [3.961604, 9.103313, 12.720055], [5.543451, 6.954111, 12.058906], [3.958882, 4.845954, 11.347919], [5.544694, 2.725577, 10.607872], [3.96066, 7.671773, 9.952965], [5.543999, 5.551475, 9.213647], [3.959491, 3.443447, 8.500806], [5.546062, 1.294226, 7.84457], [3.964592, 6.25032, 7.116708], [5.54324, 4.175273, 6.294558], [3.959412, 2.010862, 5.796053], [0.761094, 3.58387, 15.528525], [7.117125, 8.173076, 16.822647], [8.693781, 5.807371, 17.119727], [7.096811, 3.697507, 18.067416], [8.689055, 8.61638, 18.893907], [7.108329, 6.480773, 19.428904], [8.686437, 4.382173, 20.138718], [7.104685, 6.001423, 0.43337], [8.692981, 3.900081, 1.134755], [7.106696, 1.77005, 1.677279], [8.681743, 6.69014, 2.492192], [7.110871, 4.582775, 3.435311], [8.702232, 2.223519, 3.741503], [5.563762, 6.806095, 5.018049], [8.710402, 8.380566, 14.765502], [7.127829, 6.219731, 14.264189], [8.713419, 4.148943, 13.437171], [7.130604, 9.100444, 12.714589], [8.713843, 6.954111, 12.058906], [7.129034, 4.846308, 11.342158], [8.715192, 2.725577, 10.607872], [7.129943, 7.67168, 9.951321], [8.714069, 5.551475, 9.213647], [7.128647, 3.443153, 8.499356], [8.715147, 1.294226, 7.84457], [7.133626, 6.2501, 7.116219], [8.712419, 4.175273, 6.294558], [7.128482, 2.010708, 5.795353], [2.368296, 3.949977, 16.727862]]}, "relaxed_by_dft_angstrom": {"symbols": ["W", "W", "W", "W", "W", "W", "W", "W", "W", "W", "W", "W", "W", "W", "W", "W", "W", "W", "W", "W", "W", "W", "W", "W", "W", "W", "W", "W", "W", "W", "W", "W", "W", "W", "W", "W", "W", "W", "W", "W", "W", "W", "W", "W", "W", "W", "W", "W", "W", "W", "W", "W", "W", "W", "W", "W", "W", "W", "W", "W", "W", "W", "W", "W", "W", "W", "W", "W", "W", "W", "W", "W", "W", "W", "W", "W", "W", "W", "W", "W", "W", "W", "W", "W", "H"], "cell": [[9.5064, 0.0, 0.0], [0.0, 7.085652, 0.0], [0.0, 3.306638, 20.520443]], "positions": [[4.028404, 3.576448, 15.523319], [0.78443, 8.160157, 16.830173], [2.35149, 5.847984, 17.162377], [0.733166, 3.678456, 18.092849], [2.346871, 8.614119, 18.901916], [0.759677, 6.483603, 19.437343], [2.34052, 4.379829, 20.143263], [0.753754, 6.001957, 0.438563], [2.345048, 3.899642, 1.139897], [0.759736, 1.768161, 1.676325], [2.323277, 6.684905, 2.496884], [0.766109, 4.575809, 3.441105], [2.361711, 2.216784, 3.743825], [8.751902, 6.807306, 5.018353], [2.376364, 8.391392, 14.768974], [0.796058, 6.221405, 14.266628], [2.384203, 4.14982, 13.432136], [0.795677, 9.105175, 12.715081], [2.380871, 6.958518, 12.061414], [0.79665, 4.849081, 11.341318], [2.382239, 2.728788, 10.605939], [0.798686, 7.674158, 9.951045], [2.382138, 5.554677, 9.211369], [0.79831, 3.446342, 8.4968], [2.384847, 1.296851, 7.844028], [0.806343, 6.251843, 7.114206], [2.380491, 4.175396, 6.291335], [0.797185, 2.012282, 5.796217], [7.15515, 3.592756, 15.535902], [3.938287, 8.155774, 16.830898], [5.521425, 5.806021, 17.13774], [3.937993, 3.676637, 18.1042], [5.515994, 8.615996, 18.894354], [3.933214, 6.484241, 19.440648], [5.512236, 4.381691, 20.139113], [3.926361, 6.001772, 0.440381], [5.514974, 3.900219, 1.140212], [3.928863, 1.767834, 1.677301], [5.493535, 6.684725, 2.497933], [3.934748, 4.575262, 3.442434], [5.531545, 2.217033, 3.742339], [2.416691, 6.8075, 5.018212], [5.54711, 8.386703, 14.765776], [3.958107, 6.219584, 14.268597], [5.556462, 4.15075, 13.430896], [3.966315, 9.105426, 12.716592], [5.548547, 6.954753, 12.058534], [3.965995, 4.848923, 11.342048], [5.550373, 2.727107, 10.604461], [3.966716, 7.674233, 9.951798], [5.550074, 5.553704, 9.210321], [3.966359, 3.446281, 8.497046], [5.553309, 1.296008, 7.843662], [3.974908, 6.252099, 7.115177], [5.549448, 4.175297, 6.291337], [3.966389, 2.01275, 5.7962], [0.758457, 3.581122, 15.511995], [7.114322, 8.177956, 16.821304], [8.689836, 5.805568, 17.136628], [7.08418, 3.702546, 18.069077], [8.683465, 8.617393, 18.893542], [7.100189, 6.485019, 19.430508], [8.677493, 4.381464, 20.137187], [7.093395, 6.002338, 0.434731], [8.682397, 3.900583, 1.139463], [7.098165, 1.768765, 1.675101], [8.661646, 6.684883, 2.497373], [7.103719, 4.574585, 3.436419], [8.699, 2.217232, 3.741933], [5.583461, 6.807229, 5.018761], [8.712781, 8.386127, 14.765008], [7.12974, 6.224768, 14.26651], [8.716774, 4.150945, 13.426735], [7.134051, 9.101226, 12.712709], [8.718855, 6.955071, 12.057707], [7.13394, 4.849402, 11.340194], [8.720112, 2.727153, 10.603576], [7.135814, 7.673706, 9.949495], [8.72013, 5.553773, 9.20988], [7.135352, 3.44628, 8.496914], [8.722622, 1.295891, 7.843454], [7.143726, 6.2512, 7.114607], [8.717799, 4.175065, 6.291383], [7.134924, 2.012329, 5.796557], [2.385953, 3.95767, 16.690642]]}}], "run_times": ["r²SCAN equation of state in the DFT code (1 atoms): 12 s on 16 vCPUs (Intel Xeon).", "vibrations with the learned potential PET-OMat (128 atoms): 84 s on 16 vCPUs (AMD EPYC).", "search for sites, and vibrations, with the learned potential PET-OMat, 4 runs (84 to 128 atoms): 155 to 241 s each on 16 vCPUs (AMD EPYC, Intel Xeon).", "r²SCAN relaxation, 9 runs (84 to 128 atoms): 60 to 4,431 s each on 16 vCPUs (AMD EPYC, Intel Xeon).", "r²SCAN relaxation, 4 runs (96 to 129 atoms): 114 to 423 s each on 60 vCPUs (AMD EPYC).", "search for the boundary's structure with the learned potential PET-OMat, 3 runs (84 to 108 atoms): 39 to 58 s each on 16 vCPUs (AMD EPYC, Intel Xeon)."]}